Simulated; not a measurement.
{"material": "W in Pd at 600 K", "family": "solutes at the grain boundaries of liners, plugs and other chip metals", "design": {"metal": "Pd", "solute": "W", "kelvin": 600}, "subject": "A solute's segregation to high-angle grain boundaries of a metal", "method": "The DFT code: r²SCAN with PAW at 420 eV and Gaussian smearing of 0.2 eV, extrapolated to none, with spin where the host is Co, and a starting spin on solutes that may keep one. One solute lies in a crystal of 96 to 128 atoms, or at one of three high-angle boundaries in a periodic bicrystal of 80 to 112. The learned potential PET-OMat (or PET-MAD, for Ti, and for O and F in Co, Mo and W) picks up to four sites at each, and DFT relaxes them. The boundaries' widths, the harmonic vibrations and the thermal expansion come from such a potential. White and Coghlan's isotherm combines the sites. Each energy is corrected, from DFT's stress, for the strain that the cell would release if the grain could swell or the boundary widen. The boundary's stiffness is the potential's.", "check_against_measurements": {"summary": "No usable free energy of one solute was found measured in any of these metals, so the checks are on others. On fourteen pairs in Cu, Ni, Al, Pt and Nb, the change between two solutes was 0.28 eV off, against 0.46 for predicting no change, and on ten in Fe it was 0.55 against 0.35, mostly since P and S were 1.1 and 0.7 eV too strong, with nearly every large change in the right direction. The measured values were about 0.6 of ours, so the error grows with the strength. Four pairs in hcp metals were checked, which is too few for a verdict. Ca and Y in Mg (−0.37 and −0.25 eV) were near the −0.32 and −0.27 that we derived from single boundaries' profiles (Mouhib 2024, whose own value from the peak is about −0.16, and Robson 2016). Co and Cr in Zr were too strong by 1.2 and 0.5 eV, against tracer diffusion's −0.07 and 0 (Corvalán Moya 2007), and the cause is unchecked. In an as-grown Ru film, which needn't be at equilibrium, one impurity that segregates in our calculation wasn't enriched at the boundaries (Wang and co-workers). Nothing checks the deepest site or the added volume, and the clean boundaries' energies, which the reports print, failed a check against hot metals, by threefold in W and Mo.", "properties": {"free energy of segregation to the boundaries": {"bar": "unchecked", "least_change_taken_as_resolved": "0.7 eV"}}, "failed": {"a clean boundary's energy": "an error in a change of 0.60 in the logarithm, against a bar of 0.30 and 0.50 for predicting no change"}}, "limits": "Three ordered boundaries stand for a polycrystal's. The sites fill independently, so solutes neither attract nor repel one another, beyond their own images 5 to 10 Å away. Whether the solute would dissolve or precipitate isn't tested. A site is set aside if the boundary rebuilds around it and stays so without the solute. In the small cell one grain can slide about 1 Å towards a solute. Such sites are kept, and their number is rough. A solute with no preference comes out near −0.05 eV, since the sites that are counted can make several monolayers. The boundaries in Ti, hcp Co and Au include twins or other boundaries of low energy, since some that are more general rebuild in the potential. r²SCAN in the DFT code gives hcp Co a fault of −75 mJ/m², against a measured 27 (Korner 1983), and magnetises Pd, which is held nonmagnetic here. The causes are unchecked. A solute with spin starts from one state in each cell, and no lower one is sought. In test cells of non-magnetic metals, of which only Cu's had a grain boundary, other starts lowered none by more than 0.13 eV, except Co in Au (0.7 eV). At the twist boundaries of Ti and hcp Co, the k-mesh lacks some of the cell's symmetry along its long axis, which the DFT code may warn of. The effect wasn't measured.", "values": [{"property": "volume that one dissolved atom adds", "value": -0.56, "unit": "Å³"}, {"property": "free energy of segregation to the boundaries", "value": -0.253, "unit": "eV"}, {"property": "segregation energy at the deepest site that was calculated", "value": -0.555, "unit": "eV"}], "free_energy_of_segregation_eV_by_kelvin": {"400": -0.289, "500": -0.263, "600": -0.253, "700": -0.249, "800": -0.25, "900": -0.255}, "report": "Pd is fcc here, with a = 3.908 Å and a bulk modulus of 184 GPa.\nIn the grain, W (in place of one Pd, 12 neighbours at 2.71 Å and the next at 3.92) changes the volume by -0.56 Å³, or -4% of one Pd atom's. The learned potential PET-OMat relaxed that cell, and r²SCAN's forces on it were too small to ask for a further step.\nThe energy to move one W from the grain to each site, without vibrations, so that a negative one attracts it. The learned potential PET-OMat picked and first relaxed these sites, and r²SCAN in the DFT code relaxed them further wherever its forces asked for that. A site's number names a place in that clean boundary, and is the same for every solute in this metal. Its count can take in other sites that are nearly alike.\n  Σ5(210) tilt, clean 0.96 J/m² at 0 K:\n    -0.56 eV, counted as 5.9 sites/nm² (in place of one Pd, 0.4 Å from site 1, 9 neighbours at 2.41–2.59 Å and the next at 3.60)\n    -0.47 eV, counted as 5.9 sites/nm² (in place of one Pd, 0.4 Å from site 2, 9 neighbours at 2.40–2.62 Å and the next at 3.53)\n    -0.02 eV, counted as 5.9 sites/nm² (interstitial, 10 neighbours at 2.39–2.87 Å and the next at 3.50)\n    +0.06 eV, counted as 11.7 sites/nm² (in place of one Pd, 0.0 Å from site 6, 12 neighbours at 2.62–2.83 Å and the next at 3.84)\n  Σ9(221) tilt, clean 0.80 J/m² at 0 K:\n    -0.15 eV, counted as 8.7 sites/nm² (in place of one Pd, 0.1 Å from site 1, with like sites only 2.76 Å apart, 10 neighbours at 2.46–2.75 Å and the next at 3.82)\n    +0.03 eV, counted as 8.7 sites/nm² (in place of one Pd, 0.0 Å from site 8, with like sites only 2.76 Å apart, 12 neighbours at 2.66–2.76 Å and the next at 3.89)\n    +0.13 eV, counted as 8.7 sites/nm² (in place of one Pd, 0.0 Å from site 10, with like sites only 2.76 Å apart, 12 neighbours at 2.66–2.75 Å and the next at 3.87)\n  Σ5(100) twist, clean 0.73 J/m² at 0 K:\n    -0.03 eV, counted as 21.0 sites/nm² (in place of one Pd, 0.4 Å from site 1, with like sites only 2.55 Å apart, 9 neighbours at 2.45–2.60 Å and the next at 3.40)\n    -0.02 eV, counted as 21.0 sites/nm² (in place of one Pd, 0.0 Å from site 3, with like sites only 2.72 Å apart, 12 neighbours at 2.66–2.81 Å and the next at 3.89)\n    +0.12 eV, counted as 5.2 sites/nm² (in place of one Pd, 0.0 Å from site 4, 12 neighbours at 2.68–2.73 Å and the next at 3.86)\n    +0.46 eV, counted as 10.5 sites/nm² (interstitial, with like sites only 2.68 Å apart, 9 neighbours at 2.41–2.56 Å and the next at 3.45)\nTo the three boundaries together, at 600 K and a quarter of a monolayer, the free energy of segregation is -0.25 eV. It would be -0.30 without the vibrations and thermal expansion, which are the learned potential's, on the structures that it relaxed.", "cells": [{"cell": "clean grain", "k_mesh": [6, 6, 6], "energy_eV": -754458.8097940629, "stress_GPa": [[-0.1881, 0.0, 0.0], [0.0, -0.1881, -0.0], [0.0, -0.0, -0.1881]], "total_site_moment_bohr_magnetons": 0.0, "start_made_by": "the ideal lattice", "start_angstrom": {"symbols": ["Pd", "Pd", "Pd", "Pd", "Pd", "Pd", "Pd", "Pd", "Pd", "Pd", "Pd", "Pd", "Pd", "Pd", "Pd", "Pd", "Pd", "Pd", "Pd", "Pd", "Pd", "Pd", "Pd", "Pd", "Pd", "Pd", "Pd", "Pd", "Pd", "Pd", "Pd", "Pd", "Pd", "Pd", "Pd", "Pd", "Pd", "Pd", "Pd", "Pd", "Pd", "Pd", "Pd", "Pd", "Pd", "Pd", "Pd", "Pd", "Pd", "Pd", "Pd", "Pd", "Pd", "Pd", "Pd", "Pd", "Pd", "Pd", "Pd", "Pd", "Pd", "Pd", "Pd", "Pd", "Pd", "Pd", "Pd", "Pd", "Pd", "Pd", "Pd", "Pd", "Pd", "Pd", "Pd", "Pd", "Pd", "Pd", "Pd", "Pd", "Pd", "Pd", "Pd", "Pd", "Pd", "Pd", "Pd", "Pd", "Pd", "Pd", "Pd", "Pd", "Pd", "Pd", "Pd", "Pd", "Pd", "Pd", "Pd", "Pd", "Pd", "Pd", "Pd", "Pd", "Pd", "Pd", "Pd", "Pd"], "cell": [[11.7243, 0.0, 0.0], [0.0, 11.7243, 0.0], [0.0, 0.0, 11.7243]], "positions": [[0.0, 0.0, 0.0], [0.0, 1.95405, 1.95405], [1.95405, 0.0, 1.95405], [1.95405, 1.95405, 0.0], [0.0, 0.0, 3.9081], [0.0, 1.95405, 5.86215], [1.95405, 0.0, 5.86215], [1.95405, 1.95405, 3.9081], [0.0, 0.0, 7.8162], [0.0, 1.95405, 9.77025], [1.95405, 0.0, 9.77025], [1.95405, 1.95405, 7.8162], [0.0, 3.9081, 0.0], [0.0, 5.86215, 1.95405], [1.95405, 3.9081, 1.95405], [1.95405, 5.86215, 0.0], [0.0, 3.9081, 3.9081], [0.0, 5.86215, 5.86215], [1.95405, 3.9081, 5.86215], [1.95405, 5.86215, 3.9081], [0.0, 3.9081, 7.8162], [0.0, 5.86215, 9.77025], [1.95405, 3.9081, 9.77025], [1.95405, 5.86215, 7.8162], [0.0, 7.8162, 0.0], [0.0, 9.77025, 1.95405], [1.95405, 7.8162, 1.95405], [1.95405, 9.77025, 0.0], [0.0, 7.8162, 3.9081], [0.0, 9.77025, 5.86215], [1.95405, 7.8162, 5.86215], [1.95405, 9.77025, 3.9081], [0.0, 7.8162, 7.8162], [0.0, 9.77025, 9.77025], [1.95405, 7.8162, 9.77025], [1.95405, 9.77025, 7.8162], [3.9081, 0.0, 0.0], [3.9081, 1.95405, 1.95405], [5.86215, 0.0, 1.95405], [5.86215, 1.95405, 0.0], [3.9081, 0.0, 3.9081], [3.9081, 1.95405, 5.86215], [5.86215, 0.0, 5.86215], [5.86215, 1.95405, 3.9081], [3.9081, 0.0, 7.8162], [3.9081, 1.95405, 9.77025], [5.86215, 0.0, 9.77025], [5.86215, 1.95405, 7.8162], [3.9081, 3.9081, 0.0], [3.9081, 5.86215, 1.95405], [5.86215, 3.9081, 1.95405], [5.86215, 5.86215, 0.0], [3.9081, 3.9081, 3.9081], [3.9081, 5.86215, 5.86215], [5.86215, 3.9081, 5.86215], [5.86215, 5.86215, 3.9081], [3.9081, 3.9081, 7.8162], [3.9081, 5.86215, 9.77025], [5.86215, 3.9081, 9.77025], [5.86215, 5.86215, 7.8162], [3.9081, 7.8162, 0.0], [3.9081, 9.77025, 1.95405], [5.86215, 7.8162, 1.95405], [5.86215, 9.77025, 0.0], [3.9081, 7.8162, 3.9081], [3.9081, 9.77025, 5.86215], [5.86215, 7.8162, 5.86215], [5.86215, 9.77025, 3.9081], [3.9081, 7.8162, 7.8162], [3.9081, 9.77025, 9.77025], [5.86215, 7.8162, 9.77025], [5.86215, 9.77025, 7.8162], [7.8162, 0.0, 0.0], [7.8162, 1.95405, 1.95405], [9.77025, 0.0, 1.95405], [9.77025, 1.95405, 0.0], [7.8162, 0.0, 3.9081], [7.8162, 1.95405, 5.86215], [9.77025, 0.0, 5.86215], [9.77025, 1.95405, 3.9081], [7.8162, 0.0, 7.8162], [7.8162, 1.95405, 9.77025], [9.77025, 0.0, 9.77025], [9.77025, 1.95405, 7.8162], [7.8162, 3.9081, 0.0], [7.8162, 5.86215, 1.95405], [9.77025, 3.9081, 1.95405], [9.77025, 5.86215, 0.0], [7.8162, 3.9081, 3.9081], [7.8162, 5.86215, 5.86215], [9.77025, 3.9081, 5.86215], [9.77025, 5.86215, 3.9081], [7.8162, 3.9081, 7.8162], [7.8162, 5.86215, 9.77025], [9.77025, 3.9081, 9.77025], [9.77025, 5.86215, 7.8162], [7.8162, 7.8162, 0.0], [7.8162, 9.77025, 1.95405], [9.77025, 7.8162, 1.95405], [9.77025, 9.77025, 0.0], [7.8162, 7.8162, 3.9081], [7.8162, 9.77025, 5.86215], [9.77025, 7.8162, 5.86215], [9.77025, 9.77025, 3.9081], [7.8162, 7.8162, 7.8162], [7.8162, 9.77025, 9.77025], [9.77025, 7.8162, 9.77025], [9.77025, 9.77025, 7.8162]]}, "relaxed_by_dft_angstrom": {"symbols": ["Pd", "Pd", "Pd", "Pd", "Pd", "Pd", "Pd", "Pd", "Pd", "Pd", "Pd", "Pd", "Pd", "Pd", "Pd", "Pd", "Pd", "Pd", "Pd", "Pd", "Pd", "Pd", "Pd", "Pd", "Pd", "Pd", "Pd", "Pd", "Pd", "Pd", "Pd", "Pd", "Pd", "Pd", "Pd", "Pd", "Pd", "Pd", "Pd", "Pd", "Pd", "Pd", "Pd", "Pd", "Pd", "Pd", "Pd", "Pd", "Pd", "Pd", "Pd", "Pd", "Pd", "Pd", "Pd", "Pd", "Pd", "Pd", "Pd", "Pd", "Pd", "Pd", "Pd", "Pd", "Pd", "Pd", "Pd", "Pd", "Pd", "Pd", "Pd", "Pd", "Pd", "Pd", "Pd", "Pd", "Pd", "Pd", "Pd", "Pd", "Pd", "Pd", "Pd", "Pd", "Pd", "Pd", "Pd", "Pd", "Pd", "Pd", "Pd", "Pd", "Pd", "Pd", "Pd", "Pd", "Pd", "Pd", "Pd", "Pd", "Pd", "Pd", "Pd", "Pd", "Pd", "Pd", "Pd", "Pd"], "cell": [[11.7243, 0.0, 0.0], [0.0, 11.7243, 0.0], [0.0, 0.0, 11.7243]], "positions": [[0.0, 0.0, 0.0], [0.0, 1.95405, 1.95405], [1.95405, 0.0, 1.95405], [1.95405, 1.95405, 0.0], [0.0, 0.0, 3.9081], [0.0, 1.95405, 5.86215], [1.95405, 0.0, 5.86215], [1.95405, 1.95405, 3.9081], [0.0, 0.0, 7.8162], [0.0, 1.95405, 9.77025], [1.95405, 0.0, 9.77025], [1.95405, 1.95405, 7.8162], [0.0, 3.9081, 0.0], [0.0, 5.86215, 1.95405], [1.95405, 3.9081, 1.95405], [1.95405, 5.86215, 0.0], [0.0, 3.9081, 3.9081], [0.0, 5.86215, 5.86215], [1.95405, 3.9081, 5.86215], [1.95405, 5.86215, 3.9081], [0.0, 3.9081, 7.8162], [0.0, 5.86215, 9.77025], [1.95405, 3.9081, 9.77025], [1.95405, 5.86215, 7.8162], [0.0, 7.8162, 0.0], [0.0, 9.77025, 1.95405], [1.95405, 7.8162, 1.95405], [1.95405, 9.77025, 0.0], [0.0, 7.8162, 3.9081], [0.0, 9.77025, 5.86215], [1.95405, 7.8162, 5.86215], [1.95405, 9.77025, 3.9081], [0.0, 7.8162, 7.8162], [0.0, 9.77025, 9.77025], [1.95405, 7.8162, 9.77025], [1.95405, 9.77025, 7.8162], [3.9081, 0.0, 0.0], [3.9081, 1.95405, 1.95405], [5.86215, 0.0, 1.95405], [5.86215, 1.95405, 0.0], [3.9081, 0.0, 3.9081], [3.9081, 1.95405, 5.86215], [5.86215, 0.0, 5.86215], [5.86215, 1.95405, 3.9081], [3.9081, 0.0, 7.8162], [3.9081, 1.95405, 9.77025], [5.86215, 0.0, 9.77025], [5.86215, 1.95405, 7.8162], [3.9081, 3.9081, 0.0], [3.9081, 5.86215, 1.95405], [5.86215, 3.9081, 1.95405], [5.86215, 5.86215, 0.0], [3.9081, 3.9081, 3.9081], [3.9081, 5.86215, 5.86215], [5.86215, 3.9081, 5.86215], [5.86215, 5.86215, 3.9081], [3.9081, 3.9081, 7.8162], [3.9081, 5.86215, 9.77025], [5.86215, 3.9081, 9.77025], [5.86215, 5.86215, 7.8162], [3.9081, 7.8162, 0.0], [3.9081, 9.77025, 1.95405], [5.86215, 7.8162, 1.95405], [5.86215, 9.77025, 0.0], [3.9081, 7.8162, 3.9081], [3.9081, 9.77025, 5.86215], [5.86215, 7.8162, 5.86215], [5.86215, 9.77025, 3.9081], [3.9081, 7.8162, 7.8162], [3.9081, 9.77025, 9.77025], [5.86215, 7.8162, 9.77025], [5.86215, 9.77025, 7.8162], [7.8162, 0.0, 0.0], [7.8162, 1.95405, 1.95405], [9.77025, 0.0, 1.95405], [9.77025, 1.95405, 0.0], [7.8162, 0.0, 3.9081], [7.8162, 1.95405, 5.86215], [9.77025, 0.0, 5.86215], [9.77025, 1.95405, 3.9081], [7.8162, 0.0, 7.8162], [7.8162, 1.95405, 9.77025], [9.77025, 0.0, 9.77025], [9.77025, 1.95405, 7.8162], [7.8162, 3.9081, 0.0], [7.8162, 5.86215, 1.95405], [9.77025, 3.9081, 1.95405], [9.77025, 5.86215, 0.0], [7.8162, 3.9081, 3.9081], [7.8162, 5.86215, 5.86215], [9.77025, 3.9081, 5.86215], [9.77025, 5.86215, 3.9081], [7.8162, 3.9081, 7.8162], [7.8162, 5.86215, 9.77025], [9.77025, 3.9081, 9.77025], [9.77025, 5.86215, 7.8162], [7.8162, 7.8162, 0.0], [7.8162, 9.77025, 1.95405], [9.77025, 7.8162, 1.95405], [9.77025, 9.77025, 0.0], [7.8162, 7.8162, 3.9081], [7.8162, 9.77025, 5.86215], [9.77025, 7.8162, 5.86215], [9.77025, 9.77025, 3.9081], [7.8162, 7.8162, 7.8162], [7.8162, 9.77025, 9.77025], [9.77025, 7.8162, 9.77025], [9.77025, 9.77025, 7.8162]]}}, {"cell": "grain with one W", "site": "in place of one Pd, 12 neighbours at 2.71 Å and the next at 3.92", "energy_from_the_grain_eV": 0.0, "k_mesh": [6, 6, 6], "energy_eV": -757871.6896668224, "stress_GPa": [[-0.124, -0.0, -0.0], [-0.0, -0.124, -0.0], [-0.0, -0.0, -0.124]], "total_site_moment_bohr_magnetons": 0.0, "start_made_by": "relaxation in the learned potential PET-OMat", "start_angstrom": {"symbols": ["W", "Pd", "Pd", "Pd", "Pd", "Pd", "Pd", "Pd", "Pd", "Pd", "Pd", "Pd", "Pd", "Pd", "Pd", "Pd", "Pd", "Pd", "Pd", "Pd", "Pd", "Pd", "Pd", "Pd", "Pd", "Pd", "Pd", "Pd", "Pd", "Pd", "Pd", "Pd", "Pd", "Pd", "Pd", "Pd", "Pd", "Pd", "Pd", "Pd", "Pd", "Pd", "Pd", "Pd", "Pd", "Pd", "Pd", "Pd", "Pd", "Pd", "Pd", "Pd", "Pd", "Pd", "Pd", "Pd", "Pd", "Pd", "Pd", "Pd", "Pd", "Pd", "Pd", "Pd", "Pd", "Pd", "Pd", "Pd", "Pd", "Pd", "Pd", "Pd", "Pd", "Pd", "Pd", "Pd", "Pd", "Pd", "Pd", "Pd", "Pd", "Pd", "Pd", "Pd", "Pd", "Pd", "Pd", "Pd", "Pd", "Pd", "Pd", "Pd", "Pd", "Pd", "Pd", "Pd", "Pd", "Pd", "Pd", "Pd", "Pd", "Pd", "Pd", "Pd", "Pd", "Pd", "Pd", "Pd"], "cell": [[11.7243, 0.0, 0.0], [0.0, 11.7243, 0.0], [0.0, 0.0, 11.7243]], "positions": [[0.001142, 0.002503, 0.005775], [0.001142, 1.91839, 1.921662], [1.917028, 0.002503, 1.921662], [1.917028, 1.91839, 0.005775], [0.001142, 0.002503, 3.925095], [0.001142, 1.95951, 5.867925], [1.958148, 0.002503, 5.867925], [1.950762, 1.952123, 3.908641], [0.001142, 0.002503, 7.810755], [0.001142, 1.91839, 9.814188], [1.917028, 0.002503, 9.814188], [1.950762, 1.952123, 7.827209], [0.001142, 3.921823, 0.005775], [0.001142, 5.864653, 1.962782], [1.950762, 3.905369, 1.955395], [1.958148, 5.864653, 0.005775], [0.001142, 3.902243, 3.905515], [0.001142, 5.864653, 5.867925], [1.952249, 3.909793, 5.867925], [1.952249, 5.864653, 3.913065], [0.001142, 3.902243, 7.830335], [0.001142, 5.864653, 9.773069], [1.950762, 3.905369, 9.780455], [1.952249, 5.864653, 7.822785], [0.001142, 7.807483, 0.005775], [0.001142, 9.810916, 1.921662], [1.950762, 7.823937, 1.955395], [1.917028, 9.810916, 0.005775], [0.001142, 7.827063, 3.905515], [0.001142, 9.769797, 5.867925], [1.952249, 7.819513, 5.867925], [1.950762, 9.777183, 3.908641], [0.001142, 7.827063, 7.830335], [0.001142, 9.810916, 9.814188], [1.950762, 7.823937, 9.780455], [1.950762, 9.777183, 7.827209], [3.920462, 0.002503, 0.005775], [3.904007, 1.952123, 1.955395], [5.863292, 0.002503, 1.962782], [5.863292, 1.95951, 0.005775], [3.900881, 0.002503, 3.905515], [3.908431, 1.95361, 5.867925], [5.863292, 0.002503, 5.867925], [5.863292, 1.95361, 3.913065], [3.900881, 0.002503, 7.830335], [3.904007, 1.952123, 9.780455], [5.863292, 0.002503, 9.773069], [5.863292, 1.95361, 7.822785], [3.900881, 3.902243, 0.005775], [3.908431, 5.864653, 1.956882], [5.863292, 3.909793, 1.956882], [5.863292, 5.864653, 0.005775], [3.905446, 3.906808, 3.91008], [3.90741, 5.864653, 5.867925], [5.863292, 3.908771, 5.867925], [5.863292, 5.864653, 3.912043], [3.905446, 3.906808, 7.82577], [3.908431, 5.864653, 9.778968], [5.863292, 3.909793, 9.778968], [5.863292, 5.864653, 7.823807], [3.900881, 7.827063, 0.005775], [3.904007, 9.777183, 1.955395], [5.863292, 7.819513, 1.956882], [5.863292, 9.769797, 0.005775], [3.905446, 7.822498, 3.91008], [3.908431, 9.775696, 5.867925], [5.863292, 7.820535, 5.867925], [5.863292, 9.775696, 3.913065], [3.905446, 7.822498, 7.82577], [3.904007, 9.777183, 9.780455], [5.863292, 7.819513, 9.778968], [5.863292, 9.775696, 7.822785], [7.806121, 0.002503, 0.005775], [7.822576, 1.952123, 1.955395], [9.809555, 0.002503, 1.921662], [9.809555, 1.91839, 0.005775], [7.825702, 0.002503, 3.905515], [7.818152, 1.95361, 5.867925], [9.768435, 0.002503, 5.867925], [9.775822, 1.952123, 3.908641], [7.825702, 0.002503, 7.830335], [7.822576, 1.952123, 9.780455], [9.809555, 0.002503, 9.814188], [9.775822, 1.952123, 7.827209], [7.825702, 3.902243, 0.005775], [7.818152, 5.864653, 1.956882], [9.775822, 3.905369, 1.955395], [9.768435, 5.864653, 0.005775], [7.821137, 3.906808, 3.91008], [7.819173, 5.864653, 5.867925], [9.774334, 3.909793, 5.867925], [9.774334, 5.864653, 3.913065], [7.821137, 3.906808, 7.82577], [7.818152, 5.864653, 9.778968], [9.775822, 3.905369, 9.780455], [9.774334, 5.864653, 7.822785], [7.825702, 7.827063, 0.005775], [7.822576, 9.777183, 1.955395], [9.775822, 7.823937, 1.955395], [9.809555, 9.810916, 0.005775], [7.821137, 7.822498, 3.91008], [7.818152, 9.775696, 5.867925], [9.774334, 7.819513, 5.867925], [9.775822, 9.777183, 3.908641], [7.821137, 7.822498, 7.82577], [7.822576, 9.777183, 9.780455], [9.775822, 7.823937, 9.780455], [9.775822, 9.777183, 7.827209]]}, "relaxed_by_dft_angstrom": {"symbols": ["W", "Pd", "Pd", "Pd", "Pd", "Pd", "Pd", "Pd", "Pd", "Pd", "Pd", "Pd", "Pd", "Pd", "Pd", "Pd", "Pd", "Pd", "Pd", "Pd", "Pd", "Pd", "Pd", "Pd", "Pd", "Pd", "Pd", "Pd", "Pd", "Pd", "Pd", "Pd", "Pd", "Pd", "Pd", "Pd", "Pd", "Pd", "Pd", "Pd", "Pd", "Pd", "Pd", "Pd", "Pd", "Pd", "Pd", "Pd", "Pd", "Pd", "Pd", "Pd", "Pd", "Pd", "Pd", "Pd", "Pd", "Pd", "Pd", "Pd", "Pd", "Pd", "Pd", "Pd", "Pd", "Pd", "Pd", "Pd", "Pd", "Pd", "Pd", "Pd", "Pd", "Pd", "Pd", "Pd", "Pd", "Pd", "Pd", "Pd", "Pd", "Pd", "Pd", "Pd", "Pd", "Pd", "Pd", "Pd", "Pd", "Pd", "Pd", "Pd", "Pd", "Pd", "Pd", "Pd", "Pd", "Pd", "Pd", "Pd", "Pd", "Pd", "Pd", "Pd", "Pd", "Pd", "Pd", "Pd"], "cell": [[11.7243, 0.0, 0.0], [0.0, 11.7243, 0.0], [0.0, 0.0, 11.7243]], "positions": [[0.001142, 0.002503, 0.005775], [0.001142, 1.91839, 1.921662], [1.917029, 0.002503, 1.921662], [1.917029, 1.91839, 0.005775], [0.001142, 0.002503, 3.925095], [0.001142, 1.95951, 5.867925], [1.958148, 0.002503, 5.867925], [1.950762, 1.952123, 3.908641], [0.001142, 0.002503, 7.810755], [0.001142, 1.91839, 9.814188], [1.917029, 0.002503, 9.814188], [1.950762, 1.952123, 7.827209], [0.001142, 3.921823, 0.005775], [0.001142, 5.864653, 1.962782], [1.950762, 3.905369, 1.955395], [1.958148, 5.864653, 0.005775], [0.001142, 3.902243, 3.905515], [0.001142, 5.864653, 5.867925], [1.952249, 3.909793, 5.867925], [1.952249, 5.864653, 3.913065], [0.001142, 3.902243, 7.830335], [0.001142, 5.864653, 9.773069], [1.950762, 3.905369, 9.780455], [1.952249, 5.864653, 7.822785], [0.001142, 7.807483, 0.005775], [0.001142, 9.810916, 1.921662], [1.950762, 7.823937, 1.955395], [1.917029, 9.810916, 0.005775], [0.001142, 7.827063, 3.905515], [0.001142, 9.769797, 5.867925], [1.952249, 7.819513, 5.867925], [1.950762, 9.777183, 3.908641], [0.001142, 7.827063, 7.830335], [0.001142, 9.810916, 9.814188], [1.950762, 7.823937, 9.780455], [1.950762, 9.777183, 7.827209], [3.920462, 0.002503, 0.005775], [3.904008, 1.952123, 1.955395], [5.863292, 0.002503, 1.962782], [5.863292, 1.95951, 0.005775], [3.900882, 0.002503, 3.905515], [3.908432, 1.95361, 5.867925], [5.863292, 0.002503, 5.867925], [5.863292, 1.95361, 3.913065], [3.900882, 0.002503, 7.830335], [3.904008, 1.952123, 9.780455], [5.863292, 0.002503, 9.773069], [5.863292, 1.95361, 7.822785], [3.900882, 3.902243, 0.005775], [3.908432, 5.864653, 1.956882], [5.863292, 3.909793, 1.956882], [5.863292, 5.864653, 0.005775], [3.905447, 3.906808, 3.91008], [3.90741, 5.864653, 5.867925], [5.863292, 3.908771, 5.867925], [5.863292, 5.864653, 3.912043], [3.905447, 3.906808, 7.82577], [3.908432, 5.864653, 9.778968], [5.863292, 3.909793, 9.778968], [5.863292, 5.864653, 7.823807], [3.900882, 7.827063, 0.005775], [3.904008, 9.777183, 1.955395], [5.863292, 7.819513, 1.956882], [5.863292, 9.769797, 0.005775], [3.905447, 7.822498, 3.91008], [3.908432, 9.775696, 5.867925], [5.863292, 7.820535, 5.867925], [5.863292, 9.775696, 3.913065], [3.905447, 7.822498, 7.82577], [3.904008, 9.777183, 9.780455], [5.863292, 7.819513, 9.778968], [5.863292, 9.775696, 7.822785], [7.806122, 0.002503, 0.005775], [7.822576, 1.952123, 1.955395], [9.809555, 0.002503, 1.921662], [9.809555, 1.91839, 0.005775], [7.825702, 0.002503, 3.905515], [7.818152, 1.95361, 5.867925], [9.768435, 0.002503, 5.867925], [9.775822, 1.952123, 3.908641], [7.825702, 0.002503, 7.830335], [7.822576, 1.952123, 9.780455], [9.809555, 0.002503, 9.814188], [9.775822, 1.952123, 7.827209], [7.825702, 3.902243, 0.005775], [7.818152, 5.864653, 1.956882], [9.775822, 3.905369, 1.955395], [9.768435, 5.864653, 0.005775], [7.821137, 3.906808, 3.91008], [7.819174, 5.864653, 5.867925], [9.774335, 3.909793, 5.867925], [9.774335, 5.864653, 3.913065], [7.821137, 3.906808, 7.82577], [7.818152, 5.864653, 9.778968], [9.775822, 3.905369, 9.780455], [9.774335, 5.864653, 7.822785], [7.825702, 7.827063, 0.005775], [7.822576, 9.777183, 1.955395], [9.775822, 7.823937, 1.955395], [9.809555, 9.810916, 0.005775], [7.821137, 7.822498, 3.91008], [7.818152, 9.775696, 5.867925], [9.774335, 7.819513, 5.867925], [9.775822, 9.777183, 3.908641], [7.821137, 7.822498, 7.82577], [7.822576, 9.777183, 9.780455], [9.775822, 7.823937, 9.780455], [9.775822, 9.777183, 7.827209]]}}, {"cell": "clean Σ5(210) tilt boundary", "k_mesh": [4, 4, 2], "energy_eV": -614736.0621304845, "stress_GPa": [[2.4553, -0.009, 0.0613], [-0.009, 2.2455, 0.0176], [0.0613, 0.0176, -0.5007]], "total_site_moment_bohr_magnetons": 0.0, "start_made_by": "relaxation in the learned potential PET-OMat", "start_angstrom": {"symbols": ["Pd", "Pd", "Pd", "Pd", "Pd", "Pd", "Pd", "Pd", "Pd", "Pd", "Pd", "Pd", "Pd", "Pd", "Pd", "Pd", "Pd", "Pd", "Pd", "Pd", "Pd", "Pd", "Pd", "Pd", "Pd", "Pd", "Pd", "Pd", "Pd", "Pd", "Pd", "Pd", "Pd", "Pd", "Pd", "Pd", "Pd", "Pd", "Pd", "Pd", "Pd", "Pd", "Pd", "Pd", "Pd", "Pd", "Pd", "Pd", "Pd", "Pd", "Pd", "Pd", "Pd", "Pd", "Pd", "Pd", "Pd", "Pd", "Pd", "Pd", "Pd", "Pd", "Pd", "Pd", "Pd", "Pd", "Pd", "Pd", "Pd", "Pd", "Pd", "Pd", "Pd", "Pd", "Pd", "Pd", "Pd", "Pd", "Pd", "Pd", "Pd", "Pd", "Pd", "Pd", "Pd", "Pd", "Pd", "Pd"], "cell": [[7.8162, 0.0, 0.0], [0.0, 8.738777, 0.0], [-1.921483, 1.092347, 19.982565]], "positions": [[0.003328, 1.117722, 15.437052], [1.962753, 2.862383, 16.657819], [0.008077, 4.580934, 17.268816], [0.009167, 1.916829, 18.228467], [1.964155, 3.718393, 19.146506], [5.872721, 1.090583, 19.993841], [1.932519, 1.739813, 0.858611], [3.887507, 3.541377, 1.77665], [3.888597, 0.877273, 2.736301], [1.933921, 2.595823, 3.347298], [1.939297, 8.709873, 4.568064], [1.952086, 2.765202, 14.203869], [3.906492, 4.481781, 13.620165], [-0.002989, 1.815455, 12.638717], [1.949822, 3.610019, 11.7161], [1.949211, 0.979267, 10.899016], [-0.005713, 2.729103, 10.002558], [1.947464, 4.47894, 9.1061], [1.946852, 1.848188, 8.289016], [3.899663, 3.642751, 7.3664], [-0.009818, 0.976425, 6.384951], [1.944588, 2.693004, 5.801248], [1.957378, 5.48711, 15.437052], [3.916803, 7.231772, 16.657819], [1.962127, 8.950322, 17.268816], [1.963217, 6.286218, 18.228467], [3.918205, 8.087782, 19.146506], [0.010571, 5.459971, 19.993841], [3.886569, 6.109202, 0.858611], [5.841557, 7.910766, 1.77665], [5.842647, 5.246661, 2.736301], [3.887971, 6.965212, 3.347298], [3.893347, 4.340485, 4.568064], [3.906136, 7.134591, 14.203869], [5.860542, 8.85117, 13.620165], [1.951061, 6.184844, 12.638717], [3.903872, 7.979407, 11.7161], [3.903261, 5.348656, 10.899016], [1.948337, 7.098492, 10.002558], [3.901514, 8.848328, 9.1061], [3.900902, 6.217576, 8.289016], [5.853713, 8.01214, 7.3664], [1.944232, 5.345814, 6.384951], [3.898638, 7.062393, 5.801248], [3.911428, 1.117722, 15.437052], [5.870853, 2.862383, 16.657819], [3.916177, 4.580934, 17.268816], [3.917267, 1.916829, 18.228467], [5.872255, 3.718393, 19.146506], [1.964621, 1.090583, 19.993841], [5.840619, 1.739813, 0.858611], [-0.020593, 3.541377, 1.77665], [-0.019503, 0.877273, 2.736301], [5.842021, 2.595823, 3.347298], [5.847397, 8.709873, 4.568064], [5.860186, 2.765202, 14.203869], [-0.001608, 4.481781, 13.620165], [3.905111, 1.815455, 12.638717], [5.857922, 3.610019, 11.7161], [5.857311, 0.979267, 10.899016], [3.902387, 2.729103, 10.002558], [5.855564, 4.47894, 9.1061], [5.854952, 1.848188, 8.289016], [-0.008437, 3.642751, 7.3664], [3.898282, 0.976425, 6.384951], [5.852688, 2.693004, 5.801248], [5.865478, 5.48711, 15.437052], [0.008703, 7.231772, 16.657819], [5.870227, 8.950322, 17.268816], [5.871317, 6.286218, 18.228467], [0.010105, 8.087782, 19.146506], [3.918671, 5.459971, 19.993841], [-0.021531, 6.109202, 0.858611], [1.933457, 7.910766, 1.77665], [1.934547, 5.246661, 2.736301], [-0.020129, 6.965212, 3.347298], [-0.014753, 4.340485, 4.568064], [-0.001964, 7.134591, 14.203869], [1.952442, 8.85117, 13.620165], [5.859161, 6.184844, 12.638717], [-0.004228, 7.979407, 11.7161], [-0.004839, 5.348656, 10.899016], [5.856437, 7.098492, 10.002558], [-0.006586, 8.848328, 9.1061], [-0.007198, 6.217576, 8.289016], [1.945613, 8.01214, 7.3664], [5.852332, 5.345814, 6.384951], [-0.009462, 7.062393, 5.801248]]}, "relaxed_by_dft_angstrom": {"symbols": ["Pd", "Pd", "Pd", "Pd", "Pd", "Pd", "Pd", "Pd", "Pd", "Pd", "Pd", "Pd", "Pd", "Pd", "Pd", "Pd", "Pd", "Pd", "Pd", "Pd", "Pd", "Pd", "Pd", "Pd", "Pd", "Pd", "Pd", "Pd", "Pd", "Pd", "Pd", "Pd", "Pd", "Pd", "Pd", "Pd", "Pd", "Pd", "Pd", "Pd", "Pd", "Pd", "Pd", "Pd", "Pd", "Pd", "Pd", "Pd", "Pd", "Pd", "Pd", "Pd", "Pd", "Pd", "Pd", "Pd", "Pd", "Pd", "Pd", "Pd", "Pd", "Pd", "Pd", "Pd", "Pd", "Pd", "Pd", "Pd", "Pd", "Pd", "Pd", "Pd", "Pd", "Pd", "Pd", "Pd", "Pd", "Pd", "Pd", "Pd", "Pd", "Pd", "Pd", "Pd", "Pd", "Pd", "Pd", "Pd"], "cell": [[7.8162, 0.0, 0.0], [0.0, 8.738777, 0.0], [-1.921483, 1.092347, 19.982565]], "positions": [[0.003328, 1.117722, 15.437052], [1.962753, 2.862383, 16.657819], [0.008077, 4.580934, 17.268816], [0.009167, 1.916829, 18.228467], [1.964155, 3.718393, 19.146506], [5.872721, 1.090583, 19.993841], [1.932519, 1.739813, 0.858611], [3.887507, 3.541377, 1.77665], [3.888597, 0.877273, 2.736301], [1.933921, 2.595823, 3.347298], [1.939297, 8.709873, 4.568064], [1.952086, 2.765202, 14.203869], [3.906492, 4.481781, 13.620165], [-0.002989, 1.815455, 12.638717], [1.949822, 3.610019, 11.7161], [1.949211, 0.979267, 10.899016], [-0.005713, 2.729103, 10.002558], [1.947464, 4.47894, 9.1061], [1.946852, 1.848188, 8.289016], [3.899663, 3.642751, 7.3664], [-0.009818, 0.976425, 6.384951], [1.944588, 2.693004, 5.801248], [1.957378, 5.48711, 15.437052], [3.916803, 7.231772, 16.657819], [1.962127, 8.950322, 17.268816], [1.963217, 6.286218, 18.228467], [3.918205, 8.087782, 19.146506], [0.010571, 5.459971, 19.993841], [3.886569, 6.109202, 0.858611], [5.841557, 7.910766, 1.77665], [5.842647, 5.246661, 2.736301], [3.887971, 6.965212, 3.347298], [3.893347, 4.340485, 4.568064], [3.906136, 7.134591, 14.203869], [5.860542, 8.85117, 13.620165], [1.951061, 6.184844, 12.638717], [3.903872, 7.979407, 11.7161], [3.903261, 5.348656, 10.899016], [1.948337, 7.098492, 10.002558], [3.901514, 8.848328, 9.1061], [3.900902, 6.217576, 8.289016], [5.853713, 8.01214, 7.3664], [1.944232, 5.345814, 6.384951], [3.898638, 7.062393, 5.801248], [3.911428, 1.117722, 15.437052], [5.870853, 2.862383, 16.657819], [3.916177, 4.580934, 17.268816], [3.917267, 1.916829, 18.228467], [5.872255, 3.718393, 19.146506], [1.964621, 1.090583, 19.993841], [5.840619, 1.739813, 0.858611], [-0.020593, 3.541377, 1.77665], [-0.019503, 0.877273, 2.736301], [5.842021, 2.595823, 3.347298], [5.847397, 8.709873, 4.568064], [5.860186, 2.765202, 14.203869], [-0.001608, 4.481781, 13.620165], [3.905111, 1.815455, 12.638717], [5.857922, 3.610019, 11.7161], [5.857311, 0.979267, 10.899016], [3.902387, 2.729103, 10.002558], [5.855564, 4.47894, 9.1061], [5.854952, 1.848188, 8.289016], [-0.008437, 3.642751, 7.3664], [3.898282, 0.976425, 6.384951], [5.852688, 2.693004, 5.801248], [5.865478, 5.48711, 15.437052], [0.008703, 7.231772, 16.657819], [5.870227, 8.950322, 17.268816], [5.871317, 6.286218, 18.228467], [0.010105, 8.087782, 19.146506], [3.918671, 5.459971, 19.993841], [-0.021531, 6.109202, 0.858611], [1.933457, 7.910766, 1.77665], [1.934547, 5.246661, 2.736301], [-0.020129, 6.965212, 3.347298], [-0.014753, 4.340485, 4.568064], [-0.001964, 7.134591, 14.203869], [1.952442, 8.85117, 13.620165], [5.859161, 6.184844, 12.638717], [-0.004228, 7.979407, 11.7161], [-0.004839, 5.348656, 10.899016], [5.856437, 7.098492, 10.002558], [-0.006586, 8.848328, 9.1061], [-0.007198, 6.217576, 8.289016], [1.945613, 8.01214, 7.3664], [5.852332, 5.345814, 6.384951], [-0.009462, 7.062393, 5.801248]]}}, {"cell": "Σ5(210) tilt boundary with one W", "site": "in place of one Pd, 0.4 Å from site 1, 9 neighbours at 2.41–2.59 Å and the next at 3.60", "energy_from_the_grain_eV": -0.555, "k_mesh": [4, 4, 2], "energy_eV": -618149.4898904533, "stress_GPa": [[2.1786, 0.0036, 0.0658], [0.0036, 1.969, -0.2502], [0.0658, -0.2502, 0.0738]], "total_site_moment_bohr_magnetons": 0.0, "start_made_by": "relaxation in the learned potential PET-OMat", "start_angstrom": {"symbols": ["Pd", "Pd", "Pd", "Pd", "Pd", "Pd", "Pd", "Pd", "Pd", "Pd", "Pd", "Pd", "Pd", "Pd", "Pd", "Pd", "Pd", "Pd", "Pd", "Pd", "Pd", "Pd", "Pd", "Pd", "Pd", "Pd", "Pd", "Pd", "Pd", "Pd", "Pd", "Pd", "Pd", "Pd", "Pd", "Pd", "Pd", "Pd", "Pd", "Pd", "Pd", "Pd", "Pd", "W", "Pd", "Pd", "Pd", "Pd", "Pd", "Pd", "Pd", "Pd", "Pd", "Pd", "Pd", "Pd", "Pd", "Pd", "Pd", "Pd", "Pd", "Pd", "Pd", "Pd", "Pd", "Pd", "Pd", "Pd", "Pd", "Pd", "Pd", "Pd", "Pd", "Pd", "Pd", "Pd", "Pd", "Pd", "Pd", "Pd", "Pd", "Pd", "Pd", "Pd", "Pd", "Pd", "Pd", "Pd"], "cell": [[7.8162, 0.0, 0.0], [0.0, 8.738777, 0.0], [-1.921483, 1.092347, 19.982565]], "positions": [[0.002002, 1.120811, 15.436734], [1.962477, 2.695518, 16.65891], [0.008956, 4.410237, 17.264969], [0.012741, 1.730391, 18.237145], [1.966374, 3.530544, 19.14942], [5.875675, 0.889814, 20.008209], [1.944857, 1.531237, 0.869211], [3.889783, 3.305164, 1.778219], [3.890878, 0.659473, 2.759629], [1.913205, 2.363321, 3.383271], [1.975637, 8.590863, 4.610274], [1.948463, 2.930945, 14.208811], [3.905589, 4.647645, 13.615287], [-0.004742, 1.992604, 12.642823], [1.952554, 3.791821, 11.708732], [1.956748, 1.160473, 10.919941], [-0.007373, 2.919363, 9.999253], [1.95608, 4.66904, 9.059992], [1.926975, 2.011839, 8.303967], [3.89847, 3.779878, 7.34317], [-0.011485, 1.086499, 6.378318], [1.870249, 2.861425, 5.825689], [1.955098, 5.491778, 15.450653], [3.920705, 7.065614, 16.691317], [1.963886, 8.778242, 17.257381], [1.963964, 6.109211, 18.255519], [3.910712, 7.903086, 19.186813], [0.017919, 5.26996, 20.013116], [3.889141, 5.91513, 0.939078], [5.802852, 7.691873, 1.831048], [5.8451, 5.034046, 2.742751], [3.889824, 6.692663, 3.605511], [3.892759, 4.051687, 4.48277], [3.903686, 7.289444, 14.240741], [5.858566, 9.01289, 13.616763], [1.953583, 6.353035, 12.655066], [3.90204, 8.147602, 11.745104], [3.902419, 5.528337, 10.882066], [1.961851, 7.275838, 10.018824], [3.899881, 9.03574, 9.117835], [3.899136, 6.387599, 8.204667], [5.837887, 8.158075, 7.369585], [2.158299, 5.589793, 6.08972], [3.894235, 7.436975, 5.901589], [3.913712, 1.123438, 15.438934], [5.872018, 2.695974, 16.66514], [3.917664, 4.409391, 17.262878], [3.916323, 1.731477, 18.23758], [5.874591, 3.527681, 19.159141], [1.96682, 0.895984, 20.007586], [5.833549, 1.531086, 0.868989], [-0.018865, 3.320983, 1.783459], [-0.017194, 0.665759, 2.697928], [5.867637, 2.362086, 3.383488], [5.812892, 8.588898, 4.610588], [5.859586, 2.928546, 14.212492], [-0.003548, 4.648882, 13.599019], [3.903742, 1.99478, 12.648081], [5.852607, 3.791095, 11.710441], [5.847007, 1.160439, 10.919469], [3.90127, 2.913751, 9.994064], [5.843617, 4.669229, 9.059884], [5.871485, 2.011216, 8.303486], [-0.01045, 3.901239, 7.351421], [3.896824, 1.163072, 6.320379], [5.921425, 2.862328, 5.825495], [5.868477, 5.489505, 15.450137], [0.005299, 7.068174, 16.688011], [5.870845, 8.780238, 17.272593], [5.873196, 6.109091, 18.263401], [0.022275, 7.902726, 19.186259], [3.915996, 5.269974, 20.012154], [-0.019469, 5.917524, 0.898841], [1.976338, 7.69183, 1.830951], [1.935769, 5.034226, 2.741816], [-0.017536, 6.805449, 3.381688], [-0.0142, 4.323924, 4.549228], [-0.003535, 7.287083, 14.233574], [1.951934, 9.014297, 13.620061], [5.85364, 6.353411, 12.655474], [-0.004949, 8.148244, 11.741199], [-0.00681, 5.527753, 10.891534], [5.840114, 7.276418, 10.018556], [-0.007989, 9.024766, 9.14232], [-0.008186, 6.403963, 8.316106], [1.958113, 8.159135, 7.37068], [5.632914, 5.592855, 6.081655], [-0.010285, 7.117393, 5.833375]]}, "relaxed_by_dft_angstrom": {"symbols": ["Pd", "Pd", "Pd", "Pd", "Pd", "Pd", "Pd", "Pd", "Pd", "Pd", "Pd", "Pd", "Pd", "Pd", "Pd", "Pd", "Pd", "Pd", "Pd", "Pd", "Pd", "Pd", "Pd", "Pd", "Pd", "Pd", "Pd", "Pd", "Pd", "Pd", "Pd", "Pd", "Pd", "Pd", "Pd", "Pd", "Pd", "Pd", "Pd", "Pd", "Pd", "Pd", "Pd", "W", "Pd", "Pd", "Pd", "Pd", "Pd", "Pd", "Pd", "Pd", "Pd", "Pd", "Pd", "Pd", "Pd", "Pd", "Pd", "Pd", "Pd", "Pd", "Pd", "Pd", "Pd", "Pd", "Pd", "Pd", "Pd", "Pd", "Pd", "Pd", "Pd", "Pd", "Pd", "Pd", "Pd", "Pd", "Pd", "Pd", "Pd", "Pd", "Pd", "Pd", "Pd", "Pd", "Pd", "Pd"], "cell": [[7.8162, 0.0, 0.0], [0.0, 8.738777, 0.0], [-1.921483, 1.092347, 19.982565]], "positions": [[-2.3e-05, 1.127262, 15.435753], [1.962861, 2.685189, 16.659773], [0.009607, 4.402677, 17.252523], [0.014622, 1.723971, 18.235854], [1.965782, 3.528935, 19.147441], [5.874638, 0.885734, 20.001856], [1.944101, 1.528691, 0.864654], [3.889733, 3.30464, 1.781713], [3.891002, 0.65541, 2.750287], [1.913944, 2.351942, 3.385342], [1.969173, 8.582395, 4.601541], [1.947062, 2.945153, 14.206105], [3.906198, 4.65326, 13.62802], [-0.005294, 1.993313, 12.645704], [1.952067, 3.794854, 11.705869], [1.957512, 1.15947, 10.930298], [-0.007675, 2.927497, 10.00195], [1.955072, 4.682833, 9.054488], [1.927376, 2.017786, 8.313962], [3.898616, 3.779941, 7.354067], [-0.01068, 1.089375, 6.382678], [1.8742, 2.865346, 5.831497], [1.952182, 5.500507, 15.447527], [3.920346, 7.056731, 16.695924], [1.963525, 8.769126, 17.246592], [1.963307, 6.102877, 18.255941], [3.908241, 7.897783, 19.188903], [0.018273, 5.264698, 20.012368], [3.888743, 5.911502, 0.939254], [5.803363, 7.687566, 1.829061], [5.84745, 5.032334, 2.747102], [3.89145, 6.688832, 3.6132], [3.894292, 4.040545, 4.476646], [3.903236, 7.298881, 14.240277], [5.858059, 9.018662, 13.632709], [1.956251, 6.356799, 12.656749], [3.901824, 8.151127, 11.74657], [3.902029, 5.528129, 10.886971], [1.965429, 7.280962, 10.017711], [3.900187, 9.046859, 9.122819], [3.899374, 6.393938, 8.195397], [5.838333, 8.16282, 7.368114], [2.164495, 5.587168, 6.072759], [3.896804, 7.440486, 5.898254], [3.91421, 1.129775, 15.437953], [5.871638, 2.687535, 16.66767], [3.916407, 4.402437, 17.248515], [3.913562, 1.725188, 18.236796], [5.873687, 3.522131, 19.156048], [1.96603, 0.8918, 20.005473], [5.832995, 1.528695, 0.864871], [-0.018226, 3.317588, 1.782031], [-0.017177, 0.660677, 2.685692], [5.867229, 2.351588, 3.384937], [5.820432, 8.582424, 4.601147], [5.860174, 2.940426, 14.21031], [-0.004571, 4.655473, 13.605517], [3.90357, 1.999182, 12.653818], [5.85189, 3.794411, 11.707446], [5.845777, 1.158926, 10.929793], [3.901213, 2.920428, 9.99462], [5.844815, 4.683205, 9.054194], [5.872231, 2.017624, 8.313454], [-0.010193, 3.903946, 7.352793], [3.897234, 1.16082, 6.304012], [5.919995, 2.865017, 5.830782], [5.870142, 5.495589, 15.449288], [0.006053, 7.059499, 16.690358], [5.870437, 8.770863, 17.264646], [5.873212, 6.09974, 18.265972], [0.023193, 7.897406, 19.187408], [3.914425, 5.264524, 20.011164], [-0.019439, 5.914999, 0.899519], [1.976452, 7.687549, 1.829145], [1.934907, 5.032858, 2.747461], [-0.017634, 6.803654, 3.384071], [-0.013174, 4.308949, 4.542501], [-0.003256, 7.297618, 14.229837], [1.952315, 9.021254, 13.636114], [5.850508, 6.357358, 12.65701], [-0.005296, 8.146467, 11.742501], [-0.00694, 5.530157, 10.895557], [5.836319, 7.281063, 10.017464], [-0.007992, 9.035089, 9.15498], [-0.008243, 6.416151, 8.323871], [1.958049, 8.163198, 7.368699], [5.629126, 5.587249, 6.069369], [-0.010856, 7.1183, 5.842419]]}}, {"cell": "Σ5(210) tilt boundary with one W", "site": "in place of one Pd, 0.4 Å from site 2, 9 neighbours at 2.40–2.62 Å and the next at 3.53", "energy_from_the_grain_eV": -0.474, "k_mesh": [4, 4, 2], "energy_eV": -618149.4103407686, "stress_GPa": [[2.2138, -0.0064, 0.0694], [-0.0064, 1.9687, 0.4498], [0.0694, 0.4498, 0.0092]], "total_site_moment_bohr_magnetons": 0.0, "start_made_by": "relaxation in the learned potential PET-OMat", "start_angstrom": {"symbols": ["Pd", "Pd", "Pd", "Pd", "Pd", "Pd", "Pd", "Pd", "Pd", "Pd", "Pd", "Pd", "Pd", "Pd", "Pd", "Pd", "Pd", "Pd", "Pd", "Pd", "Pd", "Pd", "Pd", "Pd", "Pd", "Pd", "Pd", "Pd", "Pd", "Pd", "Pd", "Pd", "Pd", "Pd", "Pd", "Pd", "Pd", "Pd", "Pd", "Pd", "Pd", "Pd", "Pd", "Pd", "Pd", "Pd", "Pd", "Pd", "Pd", "Pd", "Pd", "Pd", "Pd", "Pd", "Pd", "Pd", "Pd", "Pd", "Pd", "Pd", "Pd", "Pd", "Pd", "Pd", "Pd", "Pd", "Pd", "W", "Pd", "Pd", "Pd", "Pd", "Pd", "Pd", "Pd", "Pd", "Pd", "Pd", "Pd", "Pd", "Pd", "Pd", "Pd", "Pd", "Pd", "Pd", "Pd", "Pd"], "cell": [[7.8162, 0.0, 0.0], [0.0, 8.738777, 0.0], [-1.921483, 1.092347, 19.982565]], "positions": [[0.003462, 1.331549, 15.368989], [2.01709, 2.629979, 16.689933], [0.006201, 4.345788, 17.227819], [0.007504, 1.720741, 18.224717], [1.97934, 3.504049, 19.172689], [5.880199, 0.853555, 19.954722], [1.932457, 1.516221, 0.869895], [3.877789, 3.321265, 1.807543], [3.886125, 0.665188, 2.711546], [1.93408, 2.392485, 3.377268], [1.940274, 8.647219, 4.563958], [1.972342, 3.01838, 14.238279], [3.907009, 4.714681, 13.582491], [-0.002006, 2.061027, 12.646722], [1.943694, 3.825178, 11.725156], [1.94486, 1.174685, 10.913271], [-0.004852, 2.917496, 10.005709], [1.947409, 4.656847, 9.105546], [1.948785, 2.007178, 8.299777], [3.900385, 3.796409, 7.37257], [-0.010452, 1.111161, 6.360323], [1.943541, 2.821245, 5.80883], [1.910447, 5.57457, 15.482172], [3.915081, 7.085546, 16.673666], [1.771154, 8.643463, 17.026749], [1.949585, 6.081477, 18.23342], [3.918561, 7.853675, 19.15684], [0.010372, 5.227025, 20.011189], [3.87762, 5.890125, 0.884029], [5.841092, 7.688899, 1.767119], [5.842488, 5.042248, 2.741319], [3.888948, 6.781548, 3.379928], [3.892613, 4.283536, 4.566928], [3.906294, 7.325453, 14.223155], [5.857782, 9.082747, 13.613862], [1.913512, 6.417897, 12.685842], [3.904691, 8.1824, 11.741471], [3.904125, 5.554275, 10.912671], [1.939721, 7.287034, 10.029598], [3.902682, 9.020264, 9.119506], [3.901641, 6.380504, 8.308409], [5.853653, 8.162931, 7.378451], [1.9441, 5.4821, 6.35847], [3.897538, 7.191615, 5.816303], [3.911303, 1.098737, 15.436648], [5.812577, 2.629322, 16.689542], [3.915239, 4.395084, 17.267377], [3.916834, 1.626183, 18.22941], [5.856222, 3.504321, 19.172732], [1.956785, 0.853538, 19.953367], [5.840674, 1.514452, 0.87119], [-0.011341, 3.320891, 1.807583], [-0.016882, 0.665039, 2.71271], [5.841866, 2.393314, 3.371313], [5.846022, 8.644113, 4.554921], [5.84056, 3.01708, 14.238062], [-0.001418, 4.719179, 13.630922], [3.905548, 2.049567, 12.649532], [5.866047, 3.824808, 11.725361], [5.863503, 1.174983, 10.91318], [3.903454, 2.919155, 10.012575], [5.856911, 4.656966, 9.106039], [5.85416, 2.007513, 8.298427], [-0.009233, 3.794485, 7.369897], [3.898484, 1.110784, 6.363622], [5.850638, 2.819821, 5.804829], [5.913869, 5.573639, 15.483312], [0.007237, 6.812707, 16.764242], [6.058919, 8.642831, 17.027606], [5.883422, 6.081681, 18.233626], [0.009333, 7.857595, 19.082241], [3.918317, 5.238678, 20.029098], [-0.012799, 5.889477, 0.883763], [1.933609, 7.686416, 1.765774], [1.934851, 5.046432, 2.744501], [-0.021206, 6.781005, 3.377668], [-0.014683, 4.2828, 4.56594], [-0.001703, 7.431622, 14.438321], [1.956071, 9.083222, 13.615142], [5.897661, 6.417567, 12.686279], [-0.003329, 8.183886, 11.78343], [-0.004136, 5.547685, 10.910116], [5.866536, 7.287038, 10.030084], [-0.006278, 9.022128, 9.112239], [-0.006906, 6.378235, 8.299303], [1.945577, 8.163072, 7.379619], [5.852291, 5.481306, 6.357187], [-0.011182, 7.192849, 5.811919]]}, "relaxed_by_dft_angstrom": {"symbols": ["Pd", "Pd", "Pd", "Pd", "Pd", "Pd", "Pd", "Pd", "Pd", "Pd", "Pd", "Pd", "Pd", "Pd", "Pd", "Pd", "Pd", "Pd", "Pd", "Pd", "Pd", "Pd", "Pd", "Pd", "Pd", "Pd", "Pd", "Pd", "Pd", "Pd", "Pd", "Pd", "Pd", "Pd", "Pd", "Pd", "Pd", "Pd", "Pd", "Pd", "Pd", "Pd", "Pd", "Pd", "Pd", "Pd", "Pd", "Pd", "Pd", "Pd", "Pd", "Pd", "Pd", "Pd", "Pd", "Pd", "Pd", "Pd", "Pd", "Pd", "Pd", "Pd", "Pd", "Pd", "Pd", "Pd", "Pd", "W", "Pd", "Pd", "Pd", "Pd", "Pd", "Pd", "Pd", "Pd", "Pd", "Pd", "Pd", "Pd", "Pd", "Pd", "Pd", "Pd", "Pd", "Pd", "Pd", "Pd"], "cell": [[7.8162, 0.0, 0.0], [0.0, 8.738777, 0.0], [-1.921483, 1.092347, 19.982565]], "positions": [[0.002799, 1.329492, 15.368464], [2.012381, 2.630199, 16.692199], [0.006971, 4.354416, 17.213259], [0.0078, 1.72497, 18.234], [1.977987, 3.507078, 19.175305], [5.877565, 0.848363, 19.954894], [1.932107, 1.510308, 0.868743], [3.87881, 3.312305, 1.815983], [3.887995, 0.651217, 2.716538], [1.932683, 2.372886, 3.381667], [1.942339, 8.639693, 4.561867], [1.972508, 3.023338, 14.23385], [3.907038, 4.714479, 13.575644], [-0.00257, 2.054331, 12.652571], [1.943014, 3.82011, 11.71794], [1.942646, 1.168749, 10.916396], [-0.005381, 2.917413, 10.007127], [1.944126, 4.66931, 9.098883], [1.946703, 2.018376, 8.304065], [3.900508, 3.808616, 7.378751], [-0.009351, 1.120873, 6.339797], [1.946575, 2.835126, 5.814691], [1.916629, 5.578756, 15.474053], [3.914879, 7.087646, 16.676553], [1.772632, 8.652648, 17.029629], [1.946412, 6.081918, 18.228237], [3.917177, 7.84696, 19.158974], [0.010315, 5.221233, 20.020951], [3.875111, 5.885186, 0.883107], [5.84076, 7.679594, 1.771262], [5.842477, 5.030345, 2.747557], [3.885735, 6.763546, 3.382966], [3.89547, 4.27203, 4.565139], [3.906059, 7.325067, 14.2201], [5.856835, 9.078974, 13.624277], [1.913821, 6.415529, 12.685613], [3.904398, 8.177116, 11.737569], [3.903864, 5.547709, 10.909233], [1.937683, 7.289123, 10.031981], [3.902838, 9.033948, 9.117454], [3.902075, 6.394141, 8.313715], [5.854635, 8.173784, 7.382683], [1.944652, 5.491955, 6.340585], [3.89884, 7.206331, 5.821604], [3.911592, 1.114562, 15.429915], [5.817059, 2.630272, 16.692655], [3.914778, 4.393925, 17.274869], [3.915628, 1.627369, 18.228882], [5.856646, 3.506824, 19.175478], [1.957753, 0.848191, 19.954297], [5.839894, 1.506926, 0.869946], [-0.012397, 3.312395, 1.814183], [-0.018512, 0.649928, 2.717706], [5.842399, 2.375309, 3.375282], [5.846618, 8.636139, 4.55182], [5.840461, 3.022582, 14.234106], [-0.001045, 4.714788, 13.627712], [3.905877, 2.046879, 12.64623], [5.866112, 3.820145, 11.718039], [5.865274, 1.168452, 10.916611], [3.903252, 2.921472, 10.010688], [5.859882, 4.669501, 9.098952], [5.856517, 2.018926, 8.30257], [-0.008898, 3.806878, 7.372626], [3.89879, 1.120196, 6.351712], [5.8507, 2.832434, 5.81123], [5.906243, 5.577528, 15.475096], [0.006066, 6.82007, 16.759478], [6.055415, 8.652732, 17.033392], [5.884905, 6.081192, 18.228813], [0.009074, 7.856689, 19.074948], [3.917424, 5.234435, 20.040652], [-0.010859, 5.884794, 0.881921], [1.933688, 7.682682, 1.770079], [1.935742, 5.033248, 2.75143], [-0.018005, 6.761406, 3.37863], [-0.014568, 4.268697, 4.561616], [-0.000412, 7.428058, 14.440578], [1.95756, 9.079738, 13.624328], [5.897766, 6.415145, 12.686657], [-0.003344, 8.180268, 11.781], [-0.004137, 5.542832, 10.912769], [5.868441, 7.288963, 10.032954], [-0.006849, 9.03272, 9.104781], [-0.006936, 6.39128, 8.30186], [1.945195, 8.17354, 7.38424], [5.852806, 5.491368, 6.339351], [-0.009783, 7.2062, 5.813542]]}}, {"cell": "Σ5(210) tilt boundary with one W", "site": "interstitial, 10 neighbours at 2.39–2.87 Å and the next at 3.50", "energy_from_the_grain_eV": -0.019, "k_mesh": [4, 4, 2], "energy_eV": -625134.5764014538, "stress_GPa": [[0.3904, -0.0011, 0.0648], [-0.0011, 0.1408, -0.0151], [0.0648, -0.0151, -2.764]], "total_site_moment_bohr_magnetons": 0.0, "start_made_by": "relaxation in the learned potential PET-OMat", "start_angstrom": {"symbols": ["Pd", "Pd", "Pd", "Pd", "Pd", "Pd", "Pd", "Pd", "Pd", "Pd", "Pd", "Pd", "Pd", "Pd", "Pd", "Pd", "Pd", "Pd", "Pd", "Pd", "Pd", "Pd", "Pd", "Pd", "Pd", "Pd", "Pd", "Pd", "Pd", "Pd", "Pd", "Pd", "Pd", "Pd", "Pd", "Pd", "Pd", "Pd", "Pd", "Pd", "Pd", "Pd", "Pd", "Pd", "Pd", "Pd", "Pd", "Pd", "Pd", "Pd", "Pd", "Pd", "Pd", "Pd", "Pd", "Pd", "Pd", "Pd", "Pd", "Pd", "Pd", "Pd", "Pd", "Pd", "Pd", "Pd", "Pd", "Pd", "Pd", "Pd", "Pd", "Pd", "Pd", "Pd", "Pd", "Pd", "Pd", "Pd", "Pd", "Pd", "Pd", "Pd", "Pd", "Pd", "Pd", "Pd", "Pd", "Pd", "W"], "cell": [[7.8162, 0.0, 0.0], [0.0, 8.738777, 0.0], [-1.921483, 1.092347, 19.982565]], "positions": [[0.009612, 1.047452, 15.375431], [1.7091, 2.908894, 16.690641], [0.012836, 4.784235, 17.38898], [0.013199, 1.951724, 18.40976], [1.933969, 3.832644, 19.221642], [5.83462, 1.193969, 20.03062], [1.938094, 1.852345, 0.927841], [3.889479, 3.680782, 1.83907], [3.900771, 1.014277, 2.76022], [1.939655, 2.719669, 3.376166], [1.94525, 8.766298, 4.574532], [1.961393, 2.657596, 14.161959], [3.914143, 4.440693, 13.373441], [0.006933, 1.730488, 12.580768], [1.934631, 3.521905, 11.645075], [1.966322, 0.882068, 10.852455], [0.002949, 2.639836, 9.956243], [1.953431, 4.410184, 9.062388], [1.960489, 1.779505, 8.275548], [3.912165, 3.586431, 7.353445], [-0.002056, 0.929657, 6.385633], [1.953727, 2.646475, 5.816692], [2.084691, 5.366824, 15.449512], [3.920526, 7.277721, 16.666879], [1.966545, 9.034245, 17.301142], [1.947487, 6.442777, 18.307797], [3.923879, 8.208521, 19.15368], [0.016223, 5.588142, 20.09196], [3.898394, 6.238796, 0.914196], [5.848505, 8.034384, 1.807163], [5.848449, 5.394257, 2.866971], [3.884853, 7.120687, 3.358661], [3.894012, 4.366124, 4.599097], [3.916517, 7.050892, 14.180831], [5.893903, 8.742136, 13.554957], [1.936177, 6.117772, 12.590169], [3.913636, 7.879596, 11.684651], [3.912434, 5.275425, 10.803815], [1.954327, 7.019883, 9.964005], [3.912123, 8.771409, 9.08174], [3.910891, 6.161927, 8.241444], [5.861969, 7.95834, 7.346411], [1.952403, 5.303193, 6.379374], [3.90728, 7.020435, 5.790561], [3.917139, 0.938236, 15.365324], [6.130634, 2.910412, 16.690138], [3.922487, 4.764174, 17.604679], [3.921875, 2.053894, 18.146661], [5.912843, 3.833523, 19.221935], [2.013414, 1.194151, 20.03151], [5.846436, 1.863958, 0.857687], [-0.010763, 3.680542, 1.839776], [-0.020123, 1.013353, 2.761577], [5.84781, 2.716904, 3.351633], [5.855265, 8.756933, 4.577879], [5.870702, 2.656933, 14.161666], [0.00837, 4.395443, 13.590813], [3.914765, 1.708836, 12.577447], [5.892397, 3.522429, 11.645804], [5.860329, 0.882979, 10.850191], [3.913496, 2.651489, 9.971823], [5.868782, 4.411935, 9.062053], [5.860711, 1.781293, 8.267342], [-0.002587, 3.585787, 7.350866], [3.907759, 0.92966, 6.383064], [5.861513, 2.644797, 5.797804], [5.751613, 5.36702, 15.449328], [0.015532, 7.33128, 16.654963], [5.875786, 9.033896, 17.297522], [5.897626, 6.444675, 18.307276], [0.014951, 8.173773, 19.19348], [3.925361, 5.608129, 20.14688], [-0.021445, 6.239053, 0.917223], [1.937424, 8.037268, 1.790111], [1.941015, 5.387945, 2.819235], [-0.005656, 7.118335, 3.366351], [-0.00079, 4.367852, 4.598656], [0.005735, 7.005598, 14.206064], [1.937669, 8.741602, 13.556799], [5.892597, 6.116902, 12.589697], [0.00573, 7.895554, 11.687545], [0.004992, 5.266548, 10.855416], [5.870161, 7.020141, 9.964703], [0.002517, 8.771324, 9.079121], [0.001686, 6.154774, 8.262792], [1.95583, 7.960711, 7.346026], [5.861318, 5.30144, 6.368265], [0.000123, 7.019104, 5.802322], [3.917821, 3.428358, 15.6101]]}, "relaxed_by_dft_angstrom": {"symbols": ["Pd", "Pd", "Pd", "Pd", "Pd", "Pd", "Pd", "Pd", "Pd", "Pd", "Pd", "Pd", "Pd", "Pd", "Pd", "Pd", "Pd", "Pd", "Pd", "Pd", "Pd", "Pd", "Pd", "Pd", "Pd", "Pd", "Pd", "Pd", "Pd", "Pd", "Pd", "Pd", "Pd", "Pd", "Pd", "Pd", "Pd", "Pd", "Pd", "Pd", "Pd", "Pd", "Pd", "Pd", "Pd", "Pd", "Pd", "Pd", "Pd", "Pd", "Pd", "Pd", "Pd", "Pd", "Pd", "Pd", "Pd", "Pd", "Pd", "Pd", "Pd", "Pd", "Pd", "Pd", "Pd", "Pd", "Pd", "Pd", "Pd", "Pd", "Pd", "Pd", "Pd", "Pd", "Pd", "Pd", "Pd", "Pd", "Pd", "Pd", "Pd", "Pd", "Pd", "Pd", "Pd", "Pd", "Pd", "Pd", "W"], "cell": [[7.8162, 0.0, 0.0], [0.0, 8.738777, 0.0], [-1.921483, 1.092347, 19.982565]], "positions": [[0.009623, 1.05598, 15.381551], [1.708415, 2.917361, 16.686132], [0.012889, 4.783658, 17.410605], [0.013246, 1.959137, 18.405933], [1.941485, 3.839633, 19.219576], [5.83763, 1.197411, 20.035095], [1.937974, 1.854927, 0.920117], [3.894495, 3.681282, 1.836862], [3.898639, 1.012892, 2.771968], [1.940253, 2.720215, 3.371335], [1.945879, 8.764731, 4.574804], [1.961445, 2.657959, 14.156946], [3.914549, 4.43924, 13.384616], [0.005949, 1.721985, 12.575522], [1.936166, 3.515359, 11.639649], [1.964469, 0.870973, 10.85567], [0.002209, 2.632675, 9.956128], [1.953328, 4.41191, 9.057025], [1.960534, 1.781982, 8.277323], [3.912353, 3.58829, 7.352791], [-0.001308, 0.925878, 6.378449], [1.953922, 2.641756, 5.818968], [2.067136, 5.383184, 15.456368], [3.922662, 7.293474, 16.66667], [1.966617, 9.039664, 17.307384], [1.949577, 6.448735, 18.307678], [3.923602, 8.213081, 19.157081], [0.016344, 5.593179, 20.099418], [3.896046, 6.239942, 0.914927], [5.849014, 8.038629, 1.805805], [5.848746, 5.394286, 2.882569], [3.88877, 7.121142, 3.358755], [3.893624, 4.359648, 4.597676], [3.914266, 7.048619, 14.178977], [5.900079, 8.736026, 13.565512], [1.938133, 6.109356, 12.587963], [3.913048, 7.870536, 11.684358], [3.912108, 5.26516, 10.805233], [1.954413, 7.014656, 9.965612], [3.91168, 8.773147, 9.077706], [3.911137, 6.162666, 8.245009], [5.861221, 7.958886, 7.348036], [1.953039, 5.300216, 6.368188], [3.907673, 7.014683, 5.795709], [3.916054, 0.948756, 15.355506], [6.131327, 2.919579, 16.685692], [3.923531, 4.778504, 17.593236], [3.921726, 2.059358, 18.139541], [5.905948, 3.839761, 19.220511], [2.010015, 1.197581, 20.035333], [5.846131, 1.864295, 0.854699], [-0.014954, 3.681588, 1.837576], [-0.016731, 1.012101, 2.772963], [5.848484, 2.713689, 3.349941], [5.856846, 8.756437, 4.579878], [5.869705, 2.657019, 14.157012], [0.006743, 4.3877, 13.573785], [3.914302, 1.700553, 12.56844], [5.889472, 3.51596, 11.639959], [5.860565, 0.871496, 10.854674], [3.913053, 2.646142, 9.971593], [5.868108, 4.413618, 9.056152], [5.860427, 1.783422, 8.269851], [-0.002155, 3.588314, 7.349942], [3.908235, 0.926561, 6.373377], [5.863214, 2.64118, 5.802344], [5.768722, 5.384179, 15.455321], [0.013737, 7.332055, 16.654225], [5.875631, 9.040761, 17.305562], [5.896193, 6.450096, 18.309497], [0.015388, 8.180906, 19.188291], [3.925085, 5.614836, 20.146953], [-0.019272, 6.240504, 0.917496], [1.938163, 8.037437, 1.791213], [1.942347, 5.387952, 2.832127], [-0.007821, 7.118042, 3.365617], [0.001178, 4.364164, 4.59676], [0.006424, 6.992108, 14.201395], [1.929073, 8.73627, 13.565076], [5.889164, 6.109503, 12.588213], [0.004482, 7.885481, 11.684216], [0.004127, 5.255168, 10.850343], [5.868655, 7.014609, 9.96599], [0.00209, 8.773271, 9.076491], [0.001445, 6.158262, 8.264318], [1.957291, 7.961554, 7.34807], [5.86189, 5.298712, 6.35506], [0.001534, 7.014914, 5.807404], [3.918133, 3.431008, 15.615771]]}}, {"cell": "Σ5(210) tilt boundary with one W", "site": "in place of one Pd, 0.0 Å from site 6, 12 neighbours at 2.62–2.83 Å and the next at 3.84", "energy_from_the_grain_eV": 0.062, "k_mesh": [4, 4, 2], "energy_eV": -618148.8786619498, "stress_GPa": [[2.3951, -0.0076, 0.057], [-0.0076, 2.2172, -0.0156], [0.057, -0.0156, -0.294]], "total_site_moment_bohr_magnetons": 0.0, "start_made_by": "relaxation in the learned potential PET-OMat", "start_angstrom": {"symbols": ["Pd", "Pd", "Pd", "Pd", "Pd", "Pd", "Pd", "Pd", "Pd", "Pd", "Pd", "Pd", "Pd", "W", "Pd", "Pd", "Pd", "Pd", "Pd", "Pd", "Pd", "Pd", "Pd", "Pd", "Pd", "Pd", "Pd", "Pd", "Pd", "Pd", "Pd", "Pd", "Pd", "Pd", "Pd", "Pd", "Pd", "Pd", "Pd", "Pd", "Pd", "Pd", "Pd", "Pd", "Pd", "Pd", "Pd", "Pd", "Pd", "Pd", "Pd", "Pd", "Pd", "Pd", "Pd", "Pd", "Pd", "Pd", "Pd", "Pd", "Pd", "Pd", "Pd", "Pd", "Pd", "Pd", "Pd", "Pd", "Pd", "Pd", "Pd", "Pd", "Pd", "Pd", "Pd", "Pd", "Pd", "Pd", "Pd", "Pd", "Pd", "Pd", "Pd", "Pd", "Pd", "Pd", "Pd", "Pd"], "cell": [[7.8162, 0.0, 0.0], [0.0, 8.738777, 0.0], [-1.921483, 1.092347, 19.982565]], "positions": [[0.000317, 1.128432, 15.382621], [1.971905, 2.856733, 16.678387], [0.00793, 4.573846, 17.277183], [0.009094, 1.907694, 18.224366], [1.964138, 3.713845, 19.161897], [5.874092, 1.080336, 19.990171], [1.933059, 1.730707, 0.868538], [3.887387, 3.532707, 1.79182], [3.888969, 0.865984, 2.734029], [1.933998, 2.581605, 3.362629], [1.942242, 8.708954, 4.565645], [1.919448, 2.736025, 14.207678], [3.905298, 4.483421, 13.607879], [-0.005246, 1.849569, 12.661272], [1.908394, 3.609835, 11.746097], [1.917301, 1.018234, 10.951735], [-0.004937, 2.713827, 10.072378], [1.942882, 4.497638, 9.132837], [1.947265, 1.860915, 8.307025], [3.900455, 3.656061, 7.399649], [-0.009134, 0.994817, 6.374344], [1.947153, 2.714178, 5.81698], [1.949839, 5.449292, 15.425964], [3.91659, 7.212805, 16.650998], [1.959322, 8.94378, 17.252344], [1.962107, 6.280475, 18.227579], [3.918242, 8.07569, 19.142666], [0.011765, 5.453356, 20.001786], [3.887571, 6.099007, 0.863564], [5.841076, 7.89771, 1.77411], [5.842144, 5.234077, 2.743822], [3.889512, 6.954468, 3.35381], [3.894122, 4.342972, 4.585787], [3.904516, 7.126695, 14.191917], [5.928247, 8.879596, 13.586593], [1.944719, 6.211194, 12.627989], [3.903508, 8.015481, 11.719029], [3.903303, 5.365904, 10.912803], [1.942647, 7.140336, 10.001447], [3.901775, 8.875394, 9.11259], [3.901829, 6.240726, 8.303574], [5.857438, 8.030067, 7.357775], [1.942757, 5.357233, 6.404131], [3.899043, 7.068389, 5.809136], [3.910701, 1.069324, 15.408935], [5.861256, 2.856337, 16.678779], [3.916069, 4.580263, 17.28063], [3.917115, 1.901586, 18.229306], [5.873651, 3.713754, 19.161804], [1.964659, 1.080655, 19.989426], [5.841461, 1.730807, 0.866768], [-0.020032, 3.532694, 1.790512], [-0.019489, 0.865258, 2.735386], [5.842357, 2.581405, 3.361598], [5.8451, 8.708775, 4.565808], [5.889937, 2.735418, 14.208063], [-0.003392, 4.446488, 13.580093], [3.903873, 1.837369, 12.655525], [5.898943, 3.609518, 11.74594], [5.889385, 1.018169, 10.951189], [3.902667, 2.745984, 10.03591], [5.860923, 4.497516, 9.133437], [5.855382, 1.860843, 8.307054], [-0.008232, 3.647684, 7.399879], [3.898579, 0.990541, 6.386921], [5.850294, 2.713206, 5.816478], [5.870439, 5.448163, 15.426373], [0.008653, 7.230628, 16.66395], [5.871938, 8.94305, 17.254837], [5.872581, 6.280322, 18.227502], [0.011186, 8.079162, 19.149575], [3.919106, 5.452907, 20.001772], [-0.021246, 6.098477, 0.861591], [1.934401, 7.898099, 1.777505], [1.935636, 5.235229, 2.745002], [-0.0213, 6.953533, 3.348486], [-0.014847, 4.340495, 4.579146], [-0.004332, 7.089389, 14.216541], [1.881845, 8.879531, 13.586759], [5.863219, 6.210703, 12.628169], [-0.004665, 8.063938, 11.739709], [-0.005173, 5.393361, 10.893548], [5.862575, 7.140651, 10.001869], [-0.006053, 8.866276, 9.094626], [-0.006984, 6.234943, 8.286818], [1.943239, 8.030015, 7.357493], [5.855622, 5.356869, 6.404147], [-0.008812, 7.073496, 5.800044]]}, "relaxed_by_dft_angstrom": {"symbols": ["Pd", "Pd", "Pd", "Pd", "Pd", "Pd", "Pd", "Pd", "Pd", "Pd", "Pd", "Pd", "Pd", "W", "Pd", "Pd", "Pd", "Pd", "Pd", "Pd", "Pd", "Pd", "Pd", "Pd", "Pd", "Pd", "Pd", "Pd", "Pd", "Pd", "Pd", "Pd", "Pd", "Pd", "Pd", "Pd", "Pd", "Pd", "Pd", "Pd", "Pd", "Pd", "Pd", "Pd", "Pd", "Pd", "Pd", "Pd", "Pd", "Pd", "Pd", "Pd", "Pd", "Pd", "Pd", "Pd", "Pd", "Pd", "Pd", "Pd", "Pd", "Pd", "Pd", "Pd", "Pd", "Pd", "Pd", "Pd", "Pd", "Pd", "Pd", "Pd", "Pd", "Pd", "Pd", "Pd", "Pd", "Pd", "Pd", "Pd", "Pd", "Pd", "Pd", "Pd", "Pd", "Pd", "Pd", "Pd"], "cell": [[7.8162, 0.0, 0.0], [0.0, 8.738777, 0.0], [-1.921483, 1.092347, 19.982565]], "positions": [[0.000267, 1.122441, 15.387638], [1.972172, 2.855159, 16.679899], [0.007508, 4.573241, 17.274521], [0.008594, 1.904898, 18.229447], [1.963581, 3.713482, 19.160856], [5.872659, 1.08022, 19.995867], [1.932695, 1.732239, 0.868979], [3.887877, 3.534053, 1.792287], [3.889957, 0.868221, 2.740681], [1.934458, 2.581485, 3.362097], [1.943099, 8.705531, 4.562635], [1.91178, 2.733557, 14.208089], [3.905414, 4.475989, 13.598813], [-0.003535, 1.852237, 12.65726], [1.915547, 3.60786, 11.74204], [1.91775, 1.015312, 10.953155], [-0.005301, 2.720781, 10.075655], [1.94295, 4.505529, 9.130591], [1.94289, 1.866655, 8.314104], [3.900631, 3.656732, 7.404514], [-0.008796, 0.995274, 6.359676], [1.948466, 2.712924, 5.823076], [1.954266, 5.448068, 15.427084], [3.916411, 7.215862, 16.652401], [1.961719, 8.945073, 17.257356], [1.961412, 6.27945, 18.226435], [3.918023, 8.074129, 19.146861], [0.011161, 5.452831, 20.002595], [3.887111, 6.097394, 0.863055], [5.841515, 7.899044, 1.774747], [5.841853, 5.234864, 2.752518], [3.888812, 6.955746, 3.349672], [3.894659, 4.341182, 4.587823], [3.904388, 7.112854, 14.185807], [5.922946, 8.872261, 13.590515], [1.941822, 6.209261, 12.619833], [3.903553, 8.015502, 11.713816], [3.903044, 5.369339, 10.908376], [1.940074, 7.146871, 9.999777], [3.902067, 8.88233, 9.104716], [3.901459, 6.248058, 8.302099], [5.855804, 8.034702, 7.354589], [1.942832, 5.355991, 6.394949], [3.899559, 7.063919, 5.809166], [3.909654, 1.059948, 15.408078], [5.860328, 2.856018, 16.68094], [3.915397, 4.579517, 17.276828], [3.91689, 1.899568, 18.231687], [5.872829, 3.71387, 19.161987], [1.964532, 1.080161, 19.994944], [5.840797, 1.732237, 0.867234], [-0.020153, 3.534021, 1.792279], [-0.01975, 0.866987, 2.743979], [5.842167, 2.582469, 3.362544], [5.845278, 8.704429, 4.561788], [5.898218, 2.73318, 14.208471], [-0.003028, 4.445332, 13.579443], [3.90443, 1.834712, 12.664945], [5.891218, 3.608131, 11.742453], [5.888759, 1.015471, 10.953872], [3.902531, 2.743131, 10.038886], [5.860691, 4.505575, 9.1307], [5.860344, 1.866844, 8.314435], [-0.007799, 3.652215, 7.402131], [3.89891, 0.989592, 6.372834], [5.851096, 2.711969, 5.823473], [5.865732, 5.448052, 15.426894], [0.008422, 7.235538, 16.667939], [5.868986, 8.944984, 17.257466], [5.87242, 6.278976, 18.226072], [0.009914, 8.078858, 19.152475], [3.918148, 5.452518, 20.001771], [-0.021948, 6.096429, 0.86157], [1.933994, 7.900091, 1.778039], [1.936446, 5.235195, 2.752704], [-0.02058, 6.952643, 3.345458], [-0.013754, 4.336907, 4.5802], [-0.002796, 7.084798, 14.216122], [1.888216, 8.872085, 13.589078], [5.866671, 6.209966, 12.620285], [-0.004351, 8.064814, 11.742661], [-0.00523, 5.39205, 10.894161], [5.864711, 7.147089, 9.999948], [-0.006585, 8.873324, 9.088357], [-0.006835, 6.241725, 8.287622], [1.944753, 8.034549, 7.355299], [5.855644, 5.355941, 6.394392], [-0.008153, 7.072382, 5.800963]]}}, {"cell": "clean Σ9(221) tilt boundary", "k_mesh": [4, 4, 2], "energy_eV": -670623.1949823946, "stress_GPa": [[1.4037, -0.0, 0.0], [-0.0, 0.1951, 0.0384], [0.0, 0.0384, -0.5038]], "total_site_moment_bohr_magnetons": 0.0, "start_made_by": "relaxation in the learned potential PET-OMat", "start_angstrom": {"symbols": ["Pd", "Pd", "Pd", "Pd", "Pd", "Pd", "Pd", "Pd", "Pd", "Pd", "Pd", "Pd", "Pd", "Pd", "Pd", "Pd", "Pd", "Pd", "Pd", "Pd", "Pd", "Pd", "Pd", "Pd", "Pd", "Pd", "Pd", "Pd", "Pd", "Pd", "Pd", "Pd", "Pd", "Pd", "Pd", "Pd", "Pd", "Pd", "Pd", "Pd", "Pd", "Pd", "Pd", "Pd", "Pd", "Pd", "Pd", "Pd", "Pd", "Pd", "Pd", "Pd", "Pd", "Pd", "Pd", "Pd", "Pd", "Pd", "Pd", "Pd", "Pd", "Pd", "Pd", "Pd", "Pd", "Pd", "Pd", "Pd", "Pd", "Pd", "Pd", "Pd", "Pd", "Pd", "Pd", "Pd", "Pd", "Pd", "Pd", "Pd", "Pd", "Pd", "Pd", "Pd", "Pd", "Pd", "Pd", "Pd", "Pd", "Pd", "Pd", "Pd", "Pd", "Pd", "Pd", "Pd"], "cell": [[8.290332, -0.0, -0.0], [0.0, 8.290332, -0.0], [-0.0, -0.829033, 21.45435]], "positions": [[0.69527, 4.89909, 16.166344], [2.076992, 0.810396, 17.327598], [0.69527, 3.049759, 17.936848], [2.076992, 5.432188, 18.452861], [0.69527, -0.615009, 19.150473], [2.076992, 1.679706, 19.903802], [0.69527, 4.024888, 20.475578], [2.076992, 6.334565, 21.094363], [0.69527, 1.134048, 0.386601], [2.076992, 3.443725, 1.005386], [0.69527, 5.788907, 1.577162], [2.076992, 8.083622, 2.330491], [0.69527, 2.036425, 3.028103], [2.076992, 4.418855, 3.544117], [0.69527, 6.658217, 4.153366], [2.076992, 2.569524, 5.31462], [2.076992, 7.167087, 15.620691], [0.69527, 1.235042, 15.027738], [2.076992, 3.478372, 14.340976], [0.69527, 5.801239, 13.632337], [2.076992, -0.168265, 13.031997], [0.69527, 2.124905, 12.386437], [2.076992, 4.421318, 11.703993], [0.69527, 6.730437, 11.05559], [2.076992, 0.738176, 10.425375], [0.69527, 3.047296, 9.776971], [2.076992, 5.343708, 9.094527], [0.69527, 7.636878, 8.448967], [2.076992, 1.667375, 7.848627], [0.69527, 3.990242, 7.139988], [2.076992, 6.233572, 6.453226], [0.69527, 0.301526, 5.860273], [3.458714, 4.89909, 16.166344], [4.840436, 0.810396, 17.327598], [3.458714, 3.049759, 17.936848], [4.840436, 5.432188, 18.452861], [3.458714, -0.615009, 19.150473], [4.840436, 1.679706, 19.903802], [3.458714, 4.024888, 20.475578], [4.840436, 6.334565, 21.094363], [3.458714, 1.134048, 0.386601], [4.840436, 3.443725, 1.005386], [3.458714, 5.788907, 1.577162], [4.840436, 8.083622, 2.330491], [3.458714, 2.036425, 3.028103], [4.840436, 4.418855, 3.544117], [3.458714, 6.658217, 4.153366], [4.840436, 2.569524, 5.31462], [4.840436, 7.167087, 15.620691], [3.458714, 1.235042, 15.027738], [4.840436, 3.478372, 14.340976], [3.458714, 5.801239, 13.632337], [4.840436, -0.168265, 13.031997], [3.458714, 2.124905, 12.386437], [4.840436, 4.421318, 11.703993], [3.458714, 6.730437, 11.05559], [4.840436, 0.738176, 10.425375], [3.458714, 3.047296, 9.776971], [4.840436, 5.343708, 9.094527], [3.458714, 7.636878, 8.448967], [4.840436, 1.667375, 7.848627], [3.458714, 3.990242, 7.139988], [4.840436, 6.233572, 6.453226], [3.458714, 0.301526, 5.860273], [6.222158, 4.89909, 16.166344], [7.60388, 0.810396, 17.327598], [6.222158, 3.049759, 17.936848], [7.60388, 5.432188, 18.452861], [6.222158, -0.615009, 19.150473], [7.60388, 1.679706, 19.903802], [6.222158, 4.024888, 20.475578], [7.60388, 6.334565, 21.094363], [6.222158, 1.134048, 0.386601], [7.60388, 3.443725, 1.005386], [6.222158, 5.788907, 1.577162], [7.60388, 8.083622, 2.330491], [6.222158, 2.036425, 3.028103], [7.60388, 4.418855, 3.544117], [6.222158, 6.658217, 4.153366], [7.60388, 2.569524, 5.31462], [7.60388, 7.167087, 15.620691], [6.222158, 1.235042, 15.027738], [7.60388, 3.478372, 14.340976], [6.222158, 5.801239, 13.632337], [7.60388, -0.168265, 13.031997], [6.222158, 2.124905, 12.386437], [7.60388, 4.421318, 11.703993], [6.222158, 6.730437, 11.05559], [7.60388, 0.738176, 10.425375], [6.222158, 3.047296, 9.776971], [7.60388, 5.343708, 9.094527], [6.222158, 7.636878, 8.448967], [7.60388, 1.667375, 7.848627], [6.222158, 3.990242, 7.139988], [7.60388, 6.233572, 6.453226], [6.222158, 0.301526, 5.860273]]}, "relaxed_by_dft_angstrom": {"symbols": ["Pd", "Pd", "Pd", "Pd", "Pd", "Pd", "Pd", "Pd", "Pd", "Pd", "Pd", "Pd", "Pd", "Pd", "Pd", "Pd", "Pd", "Pd", "Pd", "Pd", "Pd", "Pd", "Pd", "Pd", "Pd", "Pd", "Pd", "Pd", "Pd", "Pd", "Pd", "Pd", "Pd", "Pd", "Pd", "Pd", "Pd", "Pd", "Pd", "Pd", "Pd", "Pd", "Pd", "Pd", "Pd", "Pd", "Pd", "Pd", "Pd", "Pd", "Pd", "Pd", "Pd", "Pd", "Pd", "Pd", "Pd", "Pd", "Pd", "Pd", "Pd", "Pd", "Pd", "Pd", "Pd", "Pd", "Pd", "Pd", "Pd", "Pd", "Pd", "Pd", "Pd", "Pd", "Pd", "Pd", "Pd", "Pd", "Pd", "Pd", "Pd", "Pd", "Pd", "Pd", "Pd", "Pd", "Pd", "Pd", "Pd", "Pd", "Pd", "Pd", "Pd", "Pd", "Pd", "Pd"], "cell": [[8.290332, 0.0, 0.0], [0.0, 8.290332, 0.0], [0.0, -0.829033, 21.45435]], "positions": [[0.69527, 4.89909, 16.166344], [2.076992, 0.810396, 17.327598], [0.69527, 3.049759, 17.936848], [2.076992, 5.432188, 18.452861], [0.69527, -0.615009, 19.150473], [2.076992, 1.679706, 19.903802], [0.69527, 4.024888, 20.475578], [2.076992, 6.334565, 21.094363], [0.69527, 1.134048, 0.386601], [2.076992, 3.443725, 1.005386], [0.69527, 5.788907, 1.577162], [2.076992, 8.083622, 2.330491], [0.69527, 2.036425, 3.028103], [2.076992, 4.418855, 3.544117], [0.69527, 6.658217, 4.153366], [2.076992, 2.569524, 5.31462], [2.076992, 7.167087, 15.620691], [0.69527, 1.235042, 15.027738], [2.076992, 3.478372, 14.340976], [0.69527, 5.801239, 13.632337], [2.076992, -0.168265, 13.031997], [0.69527, 2.124905, 12.386437], [2.076992, 4.421318, 11.703993], [0.69527, 6.730437, 11.05559], [2.076992, 0.738176, 10.425375], [0.69527, 3.047296, 9.776971], [2.076992, 5.343708, 9.094527], [0.69527, 7.636878, 8.448967], [2.076992, 1.667375, 7.848627], [0.69527, 3.990242, 7.139988], [2.076992, 6.233572, 6.453226], [0.69527, 0.301526, 5.860273], [3.458714, 4.89909, 16.166344], [4.840436, 0.810396, 17.327598], [3.458714, 3.049759, 17.936848], [4.840436, 5.432188, 18.452861], [3.458714, -0.615009, 19.150473], [4.840436, 1.679706, 19.903802], [3.458714, 4.024888, 20.475578], [4.840436, 6.334565, 21.094363], [3.458714, 1.134048, 0.386601], [4.840436, 3.443725, 1.005386], [3.458714, 5.788907, 1.577162], [4.840436, 8.083622, 2.330491], [3.458714, 2.036425, 3.028103], [4.840436, 4.418855, 3.544117], [3.458714, 6.658217, 4.153366], [4.840436, 2.569524, 5.31462], [4.840436, 7.167087, 15.620691], [3.458714, 1.235042, 15.027738], [4.840436, 3.478372, 14.340976], [3.458714, 5.801239, 13.632337], [4.840436, -0.168265, 13.031997], [3.458714, 2.124905, 12.386437], [4.840436, 4.421318, 11.703993], [3.458714, 6.730437, 11.05559], [4.840436, 0.738176, 10.425375], [3.458714, 3.047296, 9.776971], [4.840436, 5.343708, 9.094527], [3.458714, 7.636878, 8.448967], [4.840436, 1.667375, 7.848627], [3.458714, 3.990242, 7.139988], [4.840436, 6.233572, 6.453226], [3.458714, 0.301526, 5.860273], [6.222158, 4.89909, 16.166344], [7.60388, 0.810396, 17.327598], [6.222158, 3.049759, 17.936848], [7.60388, 5.432188, 18.452861], [6.222158, -0.615009, 19.150473], [7.60388, 1.679706, 19.903802], [6.222158, 4.024888, 20.475578], [7.60388, 6.334565, 21.094363], [6.222158, 1.134048, 0.386601], [7.60388, 3.443725, 1.005386], [6.222158, 5.788907, 1.577162], [7.60388, 8.083622, 2.330491], [6.222158, 2.036425, 3.028103], [7.60388, 4.418855, 3.544117], [6.222158, 6.658217, 4.153366], [7.60388, 2.569524, 5.31462], [7.60388, 7.167087, 15.620691], [6.222158, 1.235042, 15.027738], [7.60388, 3.478372, 14.340976], [6.222158, 5.801239, 13.632337], [7.60388, -0.168265, 13.031997], [6.222158, 2.124905, 12.386437], [7.60388, 4.421318, 11.703993], [6.222158, 6.730437, 11.05559], [7.60388, 0.738176, 10.425375], [6.222158, 3.047296, 9.776971], [7.60388, 5.343708, 9.094527], [6.222158, 7.636878, 8.448967], [7.60388, 1.667375, 7.848627], [6.222158, 3.990242, 7.139988], [7.60388, 6.233572, 6.453226], [6.222158, 0.301526, 5.860273]]}}, {"cell": "Σ9(221) tilt boundary with one W", "site": "in place of one Pd, 0.1 Å from site 1, with like sites only 2.76 Å apart, 10 neighbours at 2.46–2.75 Å and the next at 3.82", "energy_from_the_grain_eV": -0.147, "k_mesh": [4, 4, 2], "energy_eV": -674036.2187414451, "stress_GPa": [[1.2739, -0.0, 0.0], [-0.0, 0.2621, -0.0229], [0.0, -0.0229, -0.117]], "total_site_moment_bohr_magnetons": 0.0, "start_made_by": "relaxation in the learned potential PET-OMat", "start_angstrom": {"symbols": ["W", "Pd", "Pd", "Pd", "Pd", "Pd", "Pd", "Pd", "Pd", "Pd", "Pd", "Pd", "Pd", "Pd", "Pd", "Pd", "Pd", "Pd", "Pd", "Pd", "Pd", "Pd", "Pd", "Pd", "Pd", "Pd", "Pd", "Pd", "Pd", "Pd", "Pd", "Pd", "Pd", "Pd", "Pd", "Pd", "Pd", "Pd", "Pd", "Pd", "Pd", "Pd", "Pd", "Pd", "Pd", "Pd", "Pd", "Pd", "Pd", "Pd", "Pd", "Pd", "Pd", "Pd", "Pd", "Pd", "Pd", "Pd", "Pd", "Pd", "Pd", "Pd", "Pd", "Pd", "Pd", "Pd", "Pd", "Pd", "Pd", "Pd", "Pd", "Pd", "Pd", "Pd", "Pd", "Pd", "Pd", "Pd", "Pd", "Pd", "Pd", "Pd", "Pd", "Pd", "Pd", "Pd", "Pd", "Pd", "Pd", "Pd", "Pd", "Pd", "Pd", "Pd", "Pd", "Pd"], "cell": [[8.290332, 0.0, 0.0], [0.0, 8.290332, 0.0], [0.0, -0.829033, 21.45435]], "positions": [[0.696214, 4.976016, 16.148029], [2.090215, 0.824945, 17.343376], [0.696214, 3.103179, 17.744039], [2.056408, 5.488309, 18.347607], [0.696214, -0.577944, 19.16613], [2.066734, 1.720064, 19.899522], [0.696214, 4.05316, 20.404018], [2.073375, 6.345536, 21.077448], [0.696214, 1.149709, 0.385568], [2.07645, 3.469659, 0.987806], [0.696214, 5.803784, 1.559515], [2.07591, 8.094882, 2.333886], [0.696214, 2.053781, 3.020948], [2.077646, 4.428379, 3.532675], [0.696214, 6.662913, 4.154643], [2.075402, 2.582011, 5.317414], [2.059374, 7.092826, 15.716133], [0.696214, 1.174871, 15.052584], [2.037575, 3.464343, 14.4384], [0.696214, 5.77016, 13.705849], [2.079578, -0.193069, 13.064309], [0.696214, 2.100664, 12.422986], [2.076898, 4.403429, 11.740391], [0.696214, 6.715542, 11.084562], [2.076091, 0.725579, 10.438451], [0.696214, 3.040111, 9.80582], [2.075805, 5.339855, 9.113886], [0.696214, 7.635713, 8.453624], [2.076512, 1.668854, 7.857], [0.696214, 3.992231, 7.157028], [2.077179, 6.236587, 6.459839], [0.696214, 0.307092, 5.863353], [3.438505, 4.856667, 16.156343], [4.84138, 0.8167, 17.336685], [3.464338, 3.0548, 17.959506], [4.84138, 5.470399, 18.42486], [3.460393, -0.589232, 19.16793], [4.84138, 1.708768, 19.923954], [3.457076, 4.065913, 20.455069], [4.84138, 6.358629, 21.098763], [3.45604, 1.149816, 0.39539], [4.84138, 3.465036, 1.009348], [3.459038, 5.808225, 1.571047], [4.84138, 8.097654, 2.339771], [3.458043, 2.050923, 3.029763], [4.84138, 4.43206, 3.543232], [3.457572, 6.665592, 4.156728], [4.84138, 2.580001, 5.317002], [4.84138, 7.143, 15.644623], [3.46296, 1.21189, 15.032575], [4.84138, 3.473633, 14.322296], [3.459839, 5.794999, 13.643751], [4.84138, -0.175109, 13.037582], [3.454476, 2.115481, 12.397071], [4.84138, 4.416462, 11.704871], [3.45887, 6.722671, 11.06574], [4.84138, 0.724969, 10.418854], [3.458763, 3.039272, 9.787192], [4.84138, 5.341155, 9.100699], [3.45777, 7.63335, 8.451238], [4.84138, 1.667598, 7.849023], [3.458153, 3.993088, 7.149647], [4.84138, 6.236263, 6.455445], [3.458589, 0.309008, 5.862549], [6.244255, 4.856667, 16.156343], [7.592546, 0.824945, 17.343376], [6.218423, 3.0548, 17.959506], [7.626352, 5.488309, 18.347607], [6.222367, -0.589232, 19.16793], [7.616026, 1.720064, 19.899522], [6.225684, 4.065913, 20.455069], [7.609385, 6.345536, 21.077448], [6.22672, 1.149816, 0.39539], [7.60631, 3.469659, 0.987806], [6.223722, 5.808225, 1.571047], [7.60685, 8.094882, 2.333886], [6.224717, 2.050923, 3.029763], [7.605115, 4.428379, 3.532675], [6.225188, 6.665592, 4.156728], [7.607359, 2.582011, 5.317414], [7.623387, 7.092826, 15.716133], [6.219801, 1.21189, 15.032575], [7.645185, 3.464343, 14.4384], [6.222921, 5.794999, 13.643751], [7.603182, -0.193069, 13.064309], [6.228284, 2.115481, 12.397071], [7.605863, 4.403429, 11.740391], [6.223891, 6.722671, 11.06574], [7.60667, 0.725579, 10.438451], [6.223997, 3.039272, 9.787192], [7.606956, 5.339855, 9.113886], [6.224991, 7.63335, 8.451238], [7.606248, 1.668854, 7.857], [6.224607, 3.993088, 7.149647], [7.605581, 6.236587, 6.459839], [6.224172, 0.309008, 5.862549]]}, "relaxed_by_dft_angstrom": {"symbols": ["W", "Pd", "Pd", "Pd", "Pd", "Pd", "Pd", "Pd", "Pd", "Pd", "Pd", "Pd", "Pd", "Pd", "Pd", "Pd", "Pd", "Pd", "Pd", "Pd", "Pd", "Pd", "Pd", "Pd", "Pd", "Pd", "Pd", "Pd", "Pd", "Pd", "Pd", "Pd", "Pd", "Pd", "Pd", "Pd", "Pd", "Pd", "Pd", "Pd", "Pd", "Pd", "Pd", "Pd", "Pd", "Pd", "Pd", "Pd", "Pd", "Pd", "Pd", "Pd", "Pd", "Pd", "Pd", "Pd", "Pd", "Pd", "Pd", "Pd", "Pd", "Pd", "Pd", "Pd", "Pd", "Pd", "Pd", "Pd", "Pd", "Pd", "Pd", "Pd", "Pd", "Pd", "Pd", "Pd", "Pd", "Pd", "Pd", "Pd", "Pd", "Pd", "Pd", "Pd", "Pd", "Pd", "Pd", "Pd", "Pd", "Pd", "Pd", "Pd", "Pd", "Pd", "Pd", "Pd"], "cell": [[8.290332, 0.0, 0.0], [0.0, 8.290332, 0.0], [0.0, -0.829033, 21.45435]], "positions": [[0.696214, 4.973906, 16.152296], [2.089653, 0.803603, 17.347949], [0.696214, 3.091113, 17.729653], [2.058712, 5.472587, 18.350892], [0.696214, -0.592211, 19.16959], [2.066275, 1.718465, 19.896969], [0.696214, 4.051388, 20.397174], [2.07404, 6.342089, 21.084827], [0.696214, 1.151084, 0.378642], [2.075858, 3.471972, 0.989175], [0.696214, 5.804563, 1.55701], [2.077155, 8.10428, 2.327472], [0.696214, 2.063931, 3.023914], [2.076866, 4.438109, 3.537743], [0.696214, 6.682253, 4.146915], [2.075223, 2.583282, 5.319873], [2.057158, 7.088219, 15.703953], [0.696214, 1.161618, 15.054941], [2.036943, 3.461975, 14.449207], [0.696214, 5.760101, 13.703004], [2.078223, -0.193469, 13.060511], [0.696214, 2.110492, 12.435021], [2.077089, 4.403704, 11.744237], [0.696214, 6.711798, 11.076945], [2.076489, 0.729754, 10.451915], [0.696214, 3.03843, 9.806523], [2.076043, 5.335688, 9.108828], [0.696214, 7.632969, 8.460795], [2.075738, 1.665987, 7.864483], [0.696214, 3.989749, 7.160552], [2.075967, 6.236607, 6.451353], [0.696214, 0.309757, 5.873703], [3.447732, 4.872037, 16.155174], [4.84138, 0.795832, 17.343775], [3.462607, 3.042668, 17.942568], [4.84138, 5.454833, 18.430597], [3.460304, -0.598778, 19.176468], [4.84138, 1.708687, 19.925212], [3.455731, 4.061783, 20.44987], [4.84138, 6.35553, 21.105736], [3.457873, 1.154791, 0.393846], [4.84138, 3.472113, 1.01359], [3.458895, 5.808906, 1.570896], [4.84138, 8.105619, 2.339082], [3.458001, 2.061506, 3.033931], [4.84138, 4.442189, 3.549979], [3.456655, 6.683728, 4.150896], [4.84138, 2.581262, 5.319235], [4.84138, 7.153864, 15.619057], [3.462135, 1.218396, 15.039404], [4.84138, 3.480987, 14.325213], [3.462034, 5.79716, 13.632077], [4.84138, -0.170999, 13.026879], [3.454766, 2.12129, 12.404938], [4.84138, 4.417917, 11.703112], [3.457245, 6.71955, 11.053148], [4.84138, 0.730142, 10.427048], [3.458133, 3.039419, 9.786141], [4.84138, 5.337043, 9.092095], [3.457782, 7.631044, 8.453079], [4.84138, 1.665583, 7.855134], [3.457945, 3.991611, 7.150224], [4.84138, 6.235677, 6.44528], [3.459327, 0.312179, 5.871637], [6.235028, 4.872037, 16.155174], [7.593107, 0.803603, 17.347949], [6.220153, 3.042668, 17.942568], [7.624048, 5.472587, 18.350892], [6.222456, -0.598778, 19.176468], [7.616485, 1.718465, 19.896969], [6.227029, 4.061783, 20.44987], [7.608721, 6.342089, 21.084827], [6.224887, 1.154791, 0.393846], [7.606902, 3.471972, 0.989175], [6.223866, 5.808906, 1.570896], [7.605606, 8.10428, 2.327472], [6.224759, 2.061506, 3.033931], [7.605895, 4.438109, 3.537743], [6.226105, 6.683728, 4.150896], [7.607537, 2.583282, 5.319873], [7.625603, 7.088219, 15.703953], [6.220625, 1.218396, 15.039404], [7.645817, 3.461975, 14.449207], [6.220726, 5.79716, 13.632077], [7.604537, -0.193469, 13.060511], [6.227994, 2.12129, 12.404938], [7.605671, 4.403704, 11.744237], [6.225515, 6.71955, 11.053148], [7.606271, 0.729754, 10.451915], [6.224627, 3.039419, 9.786141], [7.606717, 5.335688, 9.108828], [6.224979, 7.631044, 8.453079], [7.607022, 1.665987, 7.864483], [6.224815, 3.991611, 7.150224], [7.606793, 6.236607, 6.451353], [6.223434, 0.312179, 5.871637]]}}, {"cell": "Σ9(221) tilt boundary with one W", "site": "in place of one Pd, 0.0 Å from site 8, with like sites only 2.76 Å apart, 12 neighbours at 2.66–2.76 Å and the next at 3.89", "energy_from_the_grain_eV": 0.029, "k_mesh": [4, 4, 2], "energy_eV": -674036.0463666331, "stress_GPa": [[1.4086, -0.0, 0.0], [-0.0, 0.2131, 0.1326], [0.0, 0.1326, -0.5004]], "total_site_moment_bohr_magnetons": 0.0, "start_made_by": "relaxation in the learned potential PET-OMat", "start_angstrom": {"symbols": ["Pd", "Pd", "Pd", "Pd", "Pd", "Pd", "W", "Pd", "Pd", "Pd", "Pd", "Pd", "Pd", "Pd", "Pd", "Pd", "Pd", "Pd", "Pd", "Pd", "Pd", "Pd", "Pd", "Pd", "Pd", "Pd", "Pd", "Pd", "Pd", "Pd", "Pd", "Pd", "Pd", "Pd", "Pd", "Pd", "Pd", "Pd", "Pd", "Pd", "Pd", "Pd", "Pd", "Pd", "Pd", "Pd", "Pd", "Pd", "Pd", "Pd", "Pd", "Pd", "Pd", "Pd", "Pd", "Pd", "Pd", "Pd", "Pd", "Pd", "Pd", "Pd", "Pd", "Pd", "Pd", "Pd", "Pd", "Pd", "Pd", "Pd", "Pd", "Pd", "Pd", "Pd", "Pd", "Pd", "Pd", "Pd", "Pd", "Pd", "Pd", "Pd", "Pd", "Pd", "Pd", "Pd", "Pd", "Pd", "Pd", "Pd", "Pd", "Pd", "Pd", "Pd", "Pd", "Pd"], "cell": [[8.290332, 0.0, 0.0], [0.0, 8.290332, 0.0], [0.0, -0.829033, 21.45435]], "positions": [[0.696214, 4.918195, 16.171394], [2.079926, 0.805104, 17.336162], [0.696214, 3.077739, 18.000813], [2.054408, 5.402721, 18.517788], [0.696214, -0.603799, 19.165667], [2.053852, 1.720746, 19.912276], [0.696214, 4.019645, 20.492149], [2.051333, 6.285832, 21.095326], [0.696214, 1.13266, 0.386648], [2.053958, 3.494553, 0.967159], [0.696214, 5.781215, 1.554505], [2.077431, 8.083431, 2.332115], [0.696214, 2.048165, 3.002482], [2.082591, 4.425822, 3.550564], [0.696214, 6.654205, 4.168337], [2.076297, 2.556533, 5.304053], [2.075738, 7.177159, 15.615377], [0.696214, 1.239377, 15.032967], [2.078863, 3.485149, 14.35288], [0.696214, 5.805912, 13.632105], [2.078549, -0.162136, 13.031792], [0.696214, 2.133313, 12.394509], [2.077973, 4.4248, 11.707716], [0.696214, 6.733262, 11.056155], [2.078069, 0.745079, 10.43218], [0.696214, 3.05186, 9.779058], [2.077924, 5.343221, 9.094277], [0.696214, 7.642146, 8.458349], [2.077483, 1.672811, 7.852748], [0.696214, 3.988592, 7.130122], [2.077655, 6.237042, 6.463452], [0.696214, 0.301838, 5.869543], [3.452262, 4.922853, 16.180961], [4.84138, 0.791787, 17.335839], [3.465176, 3.039603, 17.914782], [4.84138, 5.410919, 18.470272], [3.460463, -0.616638, 19.174341], [4.84138, 1.69311, 19.902824], [3.399803, 4.020313, 20.469139], [4.84138, 6.324605, 21.106336], [3.456791, 1.145298, 0.383544], [4.84138, 3.476947, 1.004224], [3.466249, 5.801574, 1.595913], [4.84138, 8.098657, 2.337749], [3.457309, 2.051903, 3.006803], [4.84138, 4.428646, 3.562797], [3.459914, 6.670565, 4.165326], [4.84138, 2.559554, 5.308885], [4.84138, 7.171851, 15.614522], [3.459378, 1.242552, 15.037392], [4.84138, 3.483767, 14.353479], [3.460072, 5.802971, 13.636258], [4.84138, -0.162473, 13.035365], [3.459385, 2.131869, 12.394785], [4.84138, 4.423375, 11.708832], [3.459552, 6.732251, 11.059701], [4.84138, 0.744093, 10.433897], [3.459531, 3.051333, 9.780295], [4.84138, 5.342847, 9.095918], [3.460061, 7.63994, 8.460019], [4.84138, 1.672709, 7.855011], [3.458649, 3.988145, 7.133141], [4.84138, 6.233982, 6.462066], [3.460007, 0.301999, 5.877849], [6.230498, 4.922853, 16.180961], [7.602834, 0.805104, 17.336162], [6.217584, 3.039603, 17.914782], [7.628352, 5.402721, 18.517788], [6.222297, -0.616638, 19.174341], [7.628908, 1.720746, 19.912276], [6.282957, 4.020313, 20.469139], [7.631427, 6.285832, 21.095326], [6.22597, 1.145298, 0.383544], [7.628802, 3.494553, 0.967159], [6.216511, 5.801574, 1.595913], [7.605329, 8.083431, 2.332115], [6.225452, 2.051903, 3.006803], [7.600169, 4.425822, 3.550564], [6.222847, 6.670565, 4.165326], [7.606463, 2.556533, 5.304053], [7.607022, 7.177159, 15.615377], [6.223382, 1.242552, 15.037392], [7.603897, 3.485149, 14.35288], [6.222689, 5.802971, 13.636258], [7.604211, -0.162136, 13.031792], [6.223375, 2.131869, 12.394785], [7.604787, 4.4248, 11.707716], [6.223209, 6.732251, 11.059701], [7.604691, 0.745079, 10.43218], [6.22323, 3.051333, 9.780295], [7.604836, 5.343221, 9.094277], [6.222699, 7.63994, 8.460019], [7.605277, 1.672811, 7.852748], [6.224112, 3.988145, 7.133141], [7.605105, 6.237042, 6.463452], [6.222753, 0.301999, 5.877849]]}, "relaxed_by_dft_angstrom": {"symbols": ["Pd", "Pd", "Pd", "Pd", "Pd", "Pd", "W", "Pd", "Pd", "Pd", "Pd", "Pd", "Pd", "Pd", "Pd", "Pd", "Pd", "Pd", "Pd", "Pd", "Pd", "Pd", "Pd", "Pd", "Pd", "Pd", "Pd", "Pd", "Pd", "Pd", "Pd", "Pd", "Pd", "Pd", "Pd", "Pd", "Pd", "Pd", "Pd", "Pd", "Pd", "Pd", "Pd", "Pd", "Pd", "Pd", "Pd", "Pd", "Pd", "Pd", "Pd", "Pd", "Pd", "Pd", "Pd", "Pd", "Pd", "Pd", "Pd", "Pd", "Pd", "Pd", "Pd", "Pd", "Pd", "Pd", "Pd", "Pd", "Pd", "Pd", "Pd", "Pd", "Pd", "Pd", "Pd", "Pd", "Pd", "Pd", "Pd", "Pd", "Pd", "Pd", "Pd", "Pd", "Pd", "Pd", "Pd", "Pd", "Pd", "Pd", "Pd", "Pd", "Pd", "Pd", "Pd", "Pd"], "cell": [[8.290332, 0.0, 0.0], [0.0, 8.290332, 0.0], [0.0, -0.829033, 21.45435]], "positions": [[0.696214, 4.92932, 16.180276], [2.078415, 0.794221, 17.340899], [0.696214, 3.069093, 17.992506], [2.059016, 5.392414, 18.517793], [0.696214, -0.609828, 19.167583], [2.053323, 1.7212, 19.912849], [0.696214, 4.014571, 20.483049], [2.051614, 6.279213, 21.098357], [0.696214, 1.128499, 0.382961], [2.055067, 3.493753, 0.969462], [0.696214, 5.772874, 1.550084], [2.077236, 8.085903, 2.320463], [0.696214, 2.052926, 3.007052], [2.083111, 4.433478, 3.548351], [0.696214, 6.670919, 4.158864], [2.075904, 2.564116, 5.305833], [2.077459, 7.178969, 15.604613], [0.696214, 1.239333, 15.039653], [2.077264, 3.487895, 14.359043], [0.696214, 5.806705, 13.628647], [2.078974, -0.161221, 13.026812], [0.696214, 2.137158, 12.403233], [2.077662, 4.42379, 11.711363], [0.696214, 6.727863, 11.046527], [2.0777, 0.749086, 10.442223], [0.696214, 3.051885, 9.778161], [2.078176, 5.339773, 9.087705], [0.696214, 7.640963, 8.461636], [2.077009, 1.671628, 7.858155], [0.696214, 3.989227, 7.132705], [2.077954, 6.238453, 6.455426], [0.696214, 0.306206, 5.877939], [3.448625, 4.925539, 16.18156], [4.84138, 0.771334, 17.337929], [3.472117, 3.028693, 17.908204], [4.84138, 5.399721, 18.469674], [3.45836, -0.625319, 19.179028], [4.84138, 1.68901, 19.903716], [3.405966, 4.015988, 20.467809], [4.84138, 6.322323, 21.109422], [3.455409, 1.150988, 0.381409], [4.84138, 3.477813, 1.007035], [3.469332, 5.802425, 1.595855], [4.84138, 8.100326, 2.331118], [3.457903, 2.053828, 3.014958], [4.84138, 4.438055, 3.56524], [3.457781, 6.68761, 4.163743], [4.84138, 2.565258, 5.311326], [4.84138, 7.167675, 15.599533], [3.460207, 1.242005, 15.04284], [4.84138, 3.487344, 14.359384], [3.459099, 5.804208, 13.629737], [4.84138, -0.162183, 13.027658], [3.458939, 2.135841, 12.403073], [4.84138, 4.421682, 11.712428], [3.459111, 6.727157, 11.048453], [4.84138, 0.748235, 10.443856], [3.459454, 3.051455, 9.779136], [4.84138, 5.339892, 9.090283], [3.459631, 7.639263, 8.463521], [4.84138, 1.671, 7.861861], [3.459475, 3.988231, 7.1343], [4.84138, 6.23929, 6.456072], [3.459335, 0.310921, 5.885844], [6.234135, 4.925539, 16.18156], [7.604346, 0.794221, 17.340899], [6.210643, 3.028693, 17.908204], [7.623744, 5.392414, 18.517793], [6.2244, -0.625319, 19.179028], [7.629437, 1.7212, 19.912849], [6.276794, 4.015988, 20.467809], [7.631146, 6.279213, 21.098357], [6.227351, 1.150988, 0.381409], [7.627693, 3.493753, 0.969462], [6.213428, 5.802425, 1.595855], [7.605524, 8.085903, 2.320463], [6.224857, 2.053828, 3.014958], [7.599649, 4.433478, 3.548351], [6.224979, 6.68761, 4.163743], [7.606856, 2.564116, 5.305833], [7.605301, 7.178969, 15.604613], [6.222553, 1.242005, 15.04284], [7.605496, 3.487895, 14.359043], [6.223661, 5.804208, 13.629737], [7.603786, -0.161221, 13.026812], [6.223821, 2.135841, 12.403073], [7.605099, 4.42379, 11.711363], [6.223649, 6.727157, 11.048453], [7.60506, 0.749086, 10.442223], [6.223306, 3.051455, 9.779136], [7.604585, 5.339773, 9.087705], [6.22313, 7.639263, 8.463521], [7.605751, 1.671628, 7.858155], [6.223285, 3.988231, 7.1343], [7.604806, 6.238453, 6.455426], [6.223425, 0.310921, 5.885844]]}}, {"cell": "Σ9(221) tilt boundary with one W", "site": "in place of one Pd, 0.0 Å from site 10, with like sites only 2.76 Å apart, 12 neighbours at 2.66–2.75 Å and the next at 3.87", "energy_from_the_grain_eV": 0.13, "k_mesh": [4, 4, 2], "energy_eV": -674035.9446203138, "stress_GPa": [[1.3407, -0.0, 0.0], [-0.0, 0.2877, 0.1169], [0.0, 0.1169, -0.4551]], "total_site_moment_bohr_magnetons": 0.0, "start_made_by": "relaxation in the learned potential PET-OMat", "start_angstrom": {"symbols": ["Pd", "Pd", "Pd", "Pd", "Pd", "Pd", "Pd", "Pd", "Pd", "Pd", "Pd", "Pd", "Pd", "Pd", "Pd", "Pd", "Pd", "Pd", "Pd", "Pd", "Pd", "Pd", "Pd", "Pd", "Pd", "Pd", "Pd", "Pd", "Pd", "Pd", "Pd", "Pd", "Pd", "Pd", "Pd", "Pd", "Pd", "Pd", "Pd", "Pd", "Pd", "Pd", "Pd", "Pd", "Pd", "Pd", "Pd", "Pd", "Pd", "Pd", "Pd", "Pd", "Pd", "Pd", "Pd", "Pd", "Pd", "Pd", "Pd", "Pd", "Pd", "Pd", "Pd", "Pd", "Pd", "Pd", "Pd", "Pd", "Pd", "Pd", "Pd", "Pd", "Pd", "Pd", "Pd", "Pd", "Pd", "Pd", "Pd", "Pd", "Pd", "Pd", "Pd", "Pd", "Pd", "Pd", "Pd", "Pd", "Pd", "Pd", "Pd", "Pd", "W", "Pd", "Pd", "Pd"], "cell": [[8.290332, 0.0, 0.0], [0.0, 8.290332, 0.0], [0.0, -0.829033, 21.45435]], "positions": [[0.695963, 4.878767, 16.159212], [2.076292, 0.828899, 17.331869], [0.695746, 3.064493, 17.954946], [2.077151, 5.454988, 18.44627], [0.695908, -0.594749, 19.155905], [2.077968, 1.697283, 19.913471], [0.695598, 4.049483, 20.48071], [2.07751, 6.355513, 21.099617], [0.696372, 1.154264, 0.394434], [2.077613, 3.469314, 1.008837], [0.695, 5.810138, 1.585058], [2.078026, 8.104382, 2.342704], [0.698524, 2.060801, 3.02879], [2.078695, 4.445219, 3.552526], [0.692397, 6.674628, 4.163371], [2.084117, 2.580773, 5.308743], [2.077013, 7.160718, 15.646222], [0.693981, 1.222489, 15.025246], [2.077307, 3.468345, 14.333869], [0.695629, 5.797055, 13.638143], [2.078492, -0.178935, 13.046847], [0.695, 2.113346, 12.373623], [2.074736, 4.406401, 11.698707], [0.697436, 6.728628, 11.060485], [2.084062, 0.719802, 10.441219], [0.665041, 3.009148, 9.733303], [2.072975, 5.335745, 9.100146], [0.670304, 7.676685, 8.437289], [2.02948, 1.657865, 7.856983], [0.67115, 3.928148, 7.16725], [2.076027, 6.226582, 6.469393], [0.695135, 0.326354, 5.904108], [3.459658, 4.882973, 16.165657], [4.843024, 0.828899, 17.331869], [3.459658, 3.062915, 17.954192], [4.842165, 5.454988, 18.44627], [3.459658, -0.595868, 19.156039], [4.841349, 1.697283, 19.913471], [3.459658, 4.049788, 20.480245], [4.841806, 6.355513, 21.099617], [3.459658, 1.153054, 0.39289], [4.841703, 3.469314, 1.008837], [3.459658, 5.813903, 1.586283], [4.84129, 8.104382, 2.342704], [3.459658, 2.064744, 3.021374], [4.840621, 4.445219, 3.552526], [3.459658, 6.680596, 4.171037], [4.835199, 2.580773, 5.308743], [4.842303, 7.160718, 15.646222], [3.459658, 1.22724, 15.03455], [4.842009, 3.468345, 14.333869], [3.459658, 5.798726, 13.651601], [4.840825, -0.178935, 13.046847], [3.459658, 2.112461, 12.395366], [4.84458, 4.406401, 11.698707], [3.459658, 6.710167, 11.071922], [4.835254, 0.719802, 10.441219], [3.459658, 3.016804, 9.782742], [4.846341, 5.335745, 9.100146], [3.459658, 7.634724, 8.46033], [4.889836, 1.657865, 7.856983], [3.459658, 3.974634, 7.157042], [4.843289, 6.226582, 6.469393], [3.459658, 0.324139, 5.882683], [6.223353, 4.878767, 16.159212], [7.604824, 0.829854, 17.329804], [6.22357, 3.064493, 17.954946], [7.604824, 5.456758, 18.442678], [6.223408, -0.594749, 19.155905], [7.604824, 1.69775, 19.915084], [6.223718, 4.049483, 20.48071], [7.604824, 6.355931, 21.098527], [6.222944, 1.154264, 0.394434], [7.604824, 3.469412, 1.016115], [6.224316, 5.810138, 1.585058], [7.604824, 8.105412, 2.33797], [6.220792, 2.060801, 3.02879], [7.604824, 4.433504, 3.57209], [6.226919, 6.674628, 4.163371], [7.604824, 2.530584, 5.319862], [7.604824, 7.156222, 15.649739], [6.225335, 1.222489, 15.025246], [7.604824, 3.467048, 14.32253], [6.223687, 5.797055, 13.638143], [7.604824, -0.175207, 13.030297], [6.224316, 2.113346, 12.373623], [7.604824, 4.417774, 11.690228], [6.221881, 6.728628, 11.060485], [7.604824, 0.742947, 10.370656], [6.254275, 3.009148, 9.733303], [7.604824, 5.355653, 9.095898], [6.249012, 7.676685, 8.437289], [7.604824, 1.640465, 7.830438], [6.248166, 3.928148, 7.16725], [7.604824, 6.207262, 6.450585], [6.224181, 0.326354, 5.904108]]}, "relaxed_by_dft_angstrom": {"symbols": ["Pd", "Pd", "Pd", "Pd", "Pd", "Pd", "Pd", "Pd", "Pd", "Pd", "Pd", "Pd", "Pd", "Pd", "Pd", "Pd", "Pd", "Pd", "Pd", "Pd", "Pd", "Pd", "Pd", "Pd", "Pd", "Pd", "Pd", "Pd", "Pd", "Pd", "Pd", "Pd", "Pd", "Pd", "Pd", "Pd", "Pd", "Pd", "Pd", "Pd", "Pd", "Pd", "Pd", "Pd", "Pd", "Pd", "Pd", "Pd", "Pd", "Pd", "Pd", "Pd", "Pd", "Pd", "Pd", "Pd", "Pd", "Pd", "Pd", "Pd", "Pd", "Pd", "Pd", "Pd", "Pd", "Pd", "Pd", "Pd", "Pd", "Pd", "Pd", "Pd", "Pd", "Pd", "Pd", "Pd", "Pd", "Pd", "Pd", "Pd", "Pd", "Pd", "Pd", "Pd", "Pd", "Pd", "Pd", "Pd", "Pd", "Pd", "Pd", "Pd", "W", "Pd", "Pd", "Pd"], "cell": [[8.290332, 0.0, 0.0], [0.0, 8.290332, 0.0], [0.0, -0.829033, 21.45435]], "positions": [[0.693738, 4.884957, 16.158893], [2.076077, 0.810391, 17.337836], [0.695642, 3.053616, 17.946273], [2.077086, 5.441123, 18.444234], [0.695967, -0.605851, 19.159503], [2.077061, 1.695253, 19.913327], [0.69534, 4.045494, 20.477656], [2.077971, 6.352517, 21.103612], [0.696867, 1.156817, 0.391433], [2.076723, 3.472122, 1.010708], [0.693934, 5.812682, 1.582728], [2.077736, 8.114505, 2.339148], [0.699188, 2.071866, 3.032432], [2.076336, 4.458054, 3.557076], [0.695028, 6.692224, 4.155793], [2.088316, 2.577613, 5.303734], [2.078183, 7.158362, 15.637579], [0.694429, 1.221512, 15.030472], [2.075896, 3.470217, 14.336647], [0.695098, 5.799876, 13.628664], [2.07798, -0.177125, 13.047338], [0.693368, 2.118147, 12.375201], [2.077068, 4.407475, 11.703486], [0.697052, 6.728249, 11.047383], [2.086766, 0.722849, 10.454113], [0.666873, 3.012814, 9.732392], [2.071522, 5.331339, 9.095587], [0.669777, 7.676345, 8.445936], [2.03198, 1.659007, 7.86453], [0.672313, 3.926042, 7.161153], [2.075596, 6.226145, 6.465575], [0.69719, 0.319023, 5.914629], [3.459658, 4.884614, 16.165781], [4.843239, 0.810391, 17.337836], [3.459658, 3.050893, 17.947812], [4.84223, 5.441123, 18.444234], [3.459658, -0.607726, 19.158738], [4.842256, 1.695253, 19.913327], [3.459658, 4.046439, 20.475815], [4.841345, 6.352517, 21.103612], [3.459658, 1.155468, 0.386302], [4.842593, 3.472122, 1.010708], [3.459658, 5.8148, 1.58594], [4.841581, 8.114505, 2.339148], [3.459658, 2.080411, 3.017856], [4.84298, 4.458054, 3.557076], [3.459658, 6.701603, 4.167749], [4.831, 2.577613, 5.303734], [4.841133, 7.158362, 15.637579], [3.459658, 1.231143, 15.045953], [4.84342, 3.470217, 14.336647], [3.459658, 5.79897, 13.647546], [4.841336, -0.177125, 13.047338], [3.459658, 2.114896, 12.403699], [4.842248, 4.407475, 11.703486], [3.459658, 6.707563, 11.066112], [4.83255, 0.722849, 10.454113], [3.459658, 3.016575, 9.780976], [4.847794, 5.331339, 9.095587], [3.459658, 7.634252, 8.471414], [4.887336, 1.659007, 7.86453], [3.459658, 3.97058, 7.16053], [4.84372, 6.226145, 6.465575], [3.459658, 0.323251, 5.90474], [6.225578, 4.884957, 16.158893], [7.604824, 0.810861, 17.33521], [6.223675, 3.053616, 17.946273], [7.604824, 5.442067, 18.444718], [6.223349, -0.605851, 19.159503], [7.604824, 1.695253, 19.916517], [6.223976, 4.045494, 20.477656], [7.604824, 6.354455, 21.102612], [6.222449, 1.156817, 0.391433], [7.604824, 3.471664, 1.020539], [6.225382, 5.812682, 1.582728], [7.604824, 8.115574, 2.337196], [6.220128, 2.071866, 3.032432], [7.604824, 4.444224, 3.581917], [6.224288, 6.692224, 4.155793], [7.604824, 2.526668, 5.324103], [7.604824, 7.157413, 15.631794], [6.224887, 1.221512, 15.030472], [7.604824, 3.470054, 14.321431], [6.224219, 5.799876, 13.628664], [7.604824, -0.172367, 13.022578], [6.225948, 2.118147, 12.375201], [7.604824, 4.418405, 11.684617], [6.222264, 6.728249, 11.047383], [7.604824, 0.753276, 10.375446], [6.252443, 3.012814, 9.732392], [7.604824, 5.357757, 9.084931], [6.249539, 7.676345, 8.445936], [7.604824, 1.635022, 7.833287], [6.247003, 3.926042, 7.161153], [7.604824, 6.19614, 6.441045], [6.222126, 0.319023, 5.914629]]}}, {"cell": "clean Σ5(100) twist boundary", "k_mesh": [4, 4, 2], "energy_eV": -698565.9906423743, "stress_GPa": [[2.1605, 0.0, -0.0], [0.0, 2.1605, -0.0], [-0.0, -0.0, -0.3227]], "total_site_moment_bohr_magnetons": 0.0, "start_made_by": "relaxation in the learned potential PET-OMat", "start_angstrom": {"symbols": ["Pd", "Pd", "Pd", "Pd", "Pd", "Pd", "Pd", "Pd", "Pd", "Pd", "Pd", "Pd", "Pd", "Pd", "Pd", "Pd", "Pd", "Pd", "Pd", "Pd", "Pd", "Pd", "Pd", "Pd", "Pd", "Pd", "Pd", "Pd", "Pd", "Pd", "Pd", "Pd", "Pd", "Pd", "Pd", "Pd", "Pd", "Pd", "Pd", "Pd", "Pd", "Pd", "Pd", "Pd", "Pd", "Pd", "Pd", "Pd", "Pd", "Pd", "Pd", "Pd", "Pd", "Pd", "Pd", "Pd", "Pd", "Pd", "Pd", "Pd", "Pd", "Pd", "Pd", "Pd", "Pd", "Pd", "Pd", "Pd", "Pd", "Pd", "Pd", "Pd", "Pd", "Pd", "Pd", "Pd", "Pd", "Pd", "Pd", "Pd", "Pd", "Pd", "Pd", "Pd", "Pd", "Pd", "Pd", "Pd", "Pd", "Pd", "Pd", "Pd", "Pd", "Pd", "Pd", "Pd", "Pd", "Pd", "Pd", "Pd"], "cell": [[8.290332, -2.763444, 0.0], [2.763444, 8.290332, 0.0], [0.0, 0.0, 20.149965]], "positions": [[8.56476, 2.975949, 16.29639], [3.108449, 2.921573, 16.29639], [2.983496, 5.668816, 16.29639], [0.290629, 0.087552, 16.29639], [8.57286, 0.150028, 16.052648], [9.954582, 4.295194, 18.255777], [4.441888, 4.322598, 18.193083], [7.218542, 1.517556, 18.193083], [1.636847, 1.545944, 18.193083], [1.650056, 4.267791, 18.193083], [0.291042, 0.158407, 0.010565], [8.57286, 0.150028, 0.010565], [8.564347, 2.905094, 0.010565], [3.037594, 2.921986, 0.010565], [3.054351, 5.668403, 0.010565], [1.636847, 1.545944, 1.978013], [1.650056, 4.267791, 1.978013], [9.954582, 4.295194, 1.915319], [4.441888, 4.322598, 1.978013], [7.218542, 1.517556, 1.978013], [3.108449, 2.921573, 3.874706], [2.983496, 5.668816, 3.874706], [5.817517, 2.850996, 3.874706], [8.57286, 0.150028, 4.118448], [8.56476, 2.975949, 3.874706], [8.25255, 2.039318, 13.949689], [2.171818, 3.233783, 13.949689], [9.954582, 4.295194, 14.193431], [6.683571, -0.170282, 13.949689], [0.602839, 1.024183, 13.949689], [1.945682, 5.154667, 12.052995], [4.146263, 3.435722, 12.052995], [6.331666, 1.813182, 12.052995], [8.57286, 0.150028, 11.990302], [8.050611, 4.013763, 12.052995], [6.626639, -0.1281, 10.085548], [0.560657, 0.967251, 10.085548], [8.294732, 2.09625, 10.085548], [2.22875, 3.191601, 10.085548], [9.954582, 4.295194, 10.085548], [8.57286, 0.150028, 8.180794], [2.523723, 1.250319, 8.118101], [1.945682, 5.154667, 8.118101], [4.146263, 3.435722, 8.118101], [6.331666, 1.813182, 8.118101], [2.171818, 3.233783, 6.221407], [9.954582, 4.295194, 5.977665], [6.683571, -0.170282, 6.221407], [0.602839, 1.024183, 6.221407], [8.25255, 2.039318, 6.221407], [3.037872, 0.212505, 16.29639], [8.635337, 5.685017, 16.29639], [5.74694, 0.141928, 16.29639], [5.817517, 2.850996, 16.29639], [5.809416, 5.676916, 16.052648], [4.427694, 1.53175, 18.255777], [7.205332, -1.20429, 18.193083], [4.455098, 7.044445, 18.193083], [7.163735, 4.309388, 18.193083], [4.4135, -1.259097, 18.193083], [5.81793, 2.921851, 0.010565], [5.809416, 5.676916, 0.010565], [3.037459, 0.14165, 0.010565], [8.564482, 5.68543, 0.010565], [5.817795, 0.141515, 0.010565], [7.163735, 4.309388, 1.978013], [4.4135, -1.259097, 1.978013], [4.427694, 1.53175, 1.915319], [7.205332, -1.20429, 1.978013], [4.455098, 7.044445, 1.978013], [8.635337, 5.685017, 3.874706], [5.74694, 0.141928, 3.874706], [0.290629, 0.087552, 3.874706], [5.809416, 5.676916, 4.118448], [3.037872, 0.212505, 3.874706], [2.725662, -0.724126, 13.949689], [7.698706, 5.997227, 13.949689], [4.427694, 1.53175, 14.193431], [3.920127, 5.356606, 13.949689], [6.129727, 3.787627, 13.949689], [4.709126, -0.372221, 12.052995], [6.909707, -2.091166, 12.052995], [3.568222, 7.34007, 12.052995], [5.809416, 5.676916, 11.990302], [2.523723, 1.250319, 12.052995], [3.863195, 5.398788, 10.085548], [6.087545, 3.730695, 10.085548], [2.767844, -0.667194, 10.085548], [7.755638, 5.955045, 10.085548], [4.427694, 1.53175, 10.085548], [5.809416, 5.676916, 8.180794], [8.050611, 4.013763, 8.118101], [4.709126, -0.372221, 8.118101], [6.909707, -2.091166, 8.118101], [3.568222, 7.34007, 8.118101], [7.698706, 5.997227, 6.221407], [4.427694, 1.53175, 5.977665], [3.920127, 5.356606, 6.221407], [6.129727, 3.787627, 6.221407], [2.725662, -0.724126, 6.221407]]}, "relaxed_by_dft_angstrom": {"symbols": ["Pd", "Pd", "Pd", "Pd", "Pd", "Pd", "Pd", "Pd", "Pd", "Pd", "Pd", "Pd", "Pd", "Pd", "Pd", "Pd", "Pd", "Pd", "Pd", "Pd", "Pd", "Pd", "Pd", "Pd", "Pd", "Pd", "Pd", "Pd", "Pd", "Pd", "Pd", "Pd", "Pd", "Pd", "Pd", "Pd", "Pd", "Pd", "Pd", "Pd", "Pd", "Pd", "Pd", "Pd", "Pd", "Pd", "Pd", "Pd", "Pd", "Pd", "Pd", "Pd", "Pd", "Pd", "Pd", "Pd", "Pd", "Pd", "Pd", "Pd", "Pd", "Pd", "Pd", "Pd", "Pd", "Pd", "Pd", "Pd", "Pd", "Pd", "Pd", "Pd", "Pd", "Pd", "Pd", "Pd", "Pd", "Pd", "Pd", "Pd", "Pd", "Pd", "Pd", "Pd", "Pd", "Pd", "Pd", "Pd", "Pd", "Pd", "Pd", "Pd", "Pd", "Pd", "Pd", "Pd", "Pd", "Pd", "Pd", "Pd"], "cell": [[8.290332, -2.763444, 0.0], [2.763444, 8.290332, 0.0], [0.0, 0.0, 20.149965]], "positions": [[8.561936, 2.984952, 16.293233], [3.117452, 2.924397, 16.293233], [2.974493, 5.665992, 16.293233], [0.293453, 0.078549, 16.293233], [8.57286, 0.150028, 16.050389], [9.954582, 4.295194, 18.257148], [4.439693, 4.324836, 18.194437], [7.22078, 1.519752, 18.194437], [1.634609, 1.543749, 18.194437], [1.652252, 4.265553, 18.194437], [0.287101, 0.160391, 0.010565], [8.57286, 0.150028, 0.010565], [8.568288, 2.90311, 0.010565], [3.03561, 2.918045, 0.010565], [3.056334, 5.672344, 0.010565], [1.634609, 1.543749, 1.976659], [1.652252, 4.265553, 1.976659], [9.954582, 4.295194, 1.913948], [4.439693, 4.324836, 1.976659], [7.22078, 1.519752, 1.976659], [3.117452, 2.924397, 3.877863], [2.974493, 5.665992, 3.877863], [5.820341, 2.841993, 3.877863], [8.57286, 0.150028, 4.120707], [8.561936, 2.984952, 3.877863], [8.244889, 2.03381, 13.952845], [2.16631, 3.241444, 13.952845], [9.954582, 4.295194, 14.19569], [6.689079, -0.177943, 13.952845], [0.6105, 1.029691, 13.952845], [1.948781, 5.15514, 12.051642], [4.143164, 3.435249, 12.051642], [6.331193, 1.816281, 12.051642], [8.57286, 0.150028, 11.988931], [8.051084, 4.010664, 12.051642], [6.627417, -0.123757, 10.085548], [0.556313, 0.968029, 10.085548], [8.299075, 2.095472, 10.085548], [2.227972, 3.187257, 10.085548], [9.954582, 4.295194, 10.085548], [8.57286, 0.150028, 8.182165], [2.524196, 1.24722, 8.119454], [1.948781, 5.15514, 8.119454], [4.143164, 3.435249, 8.119454], [6.331193, 1.816281, 8.119454], [2.16631, 3.241444, 6.21825], [9.954582, 4.295194, 5.975406], [6.689079, -0.177943, 6.21825], [0.6105, 1.029691, 6.21825], [8.244889, 2.03381, 6.21825], [3.035048, 0.221508, 16.293233], [8.64434, 5.687841, 16.293233], [5.737937, 0.139104, 16.293233], [5.820341, 2.841993, 16.293233], [5.809416, 5.676916, 16.050389], [4.427694, 1.53175, 18.257148], [7.203137, -1.202052, 18.194437], [4.457336, 7.04664, 18.194437], [7.161497, 4.307193, 18.194437], [4.415696, -1.261335, 18.194437], [5.813989, 2.923835, 0.010565], [5.809416, 5.676916, 0.010565], [3.0414, 0.139666, 0.010565], [8.562498, 5.681489, 0.010565], [5.819778, 0.145456, 0.010565], [7.161497, 4.307193, 1.976659], [4.415696, -1.261335, 1.976659], [4.427694, 1.53175, 1.913948], [7.203137, -1.202052, 1.976659], [4.457336, 7.04664, 1.976659], [8.64434, 5.687841, 3.877863], [5.737937, 0.139104, 3.877863], [0.293453, 0.078549, 3.877863], [5.809416, 5.676916, 4.120707], [3.035048, 0.221508, 3.877863], [2.718001, -0.729634, 13.952845], [7.693198, 6.004888, 13.952845], [4.427694, 1.53175, 14.19569], [3.925635, 5.348945, 13.952845], [6.137388, 3.793135, 13.952845], [4.712225, -0.371748, 12.051642], [6.906608, -2.091639, 12.051642], [3.567749, 7.343169, 12.051642], [5.809416, 5.676916, 11.988931], [2.524196, 1.24722, 12.051642], [3.863973, 5.403131, 10.085548], [6.083201, 3.731473, 10.085548], [2.772187, -0.667972, 10.085548], [7.75486, 5.950701, 10.085548], [4.427694, 1.53175, 10.085548], [5.809416, 5.676916, 8.182165], [8.051084, 4.010664, 8.119454], [4.712225, -0.371748, 8.119454], [6.906608, -2.091639, 8.119454], [3.567749, 7.343169, 8.119454], [7.693198, 6.004888, 6.21825], [4.427694, 1.53175, 5.975406], [3.925635, 5.348945, 6.21825], [6.137388, 3.793135, 6.21825], [2.718001, -0.729634, 6.21825]]}}, {"cell": "Σ5(100) twist boundary with one W", "site": "in place of one Pd, 0.4 Å from site 1, with like sites only 2.55 Å apart, 9 neighbours at 2.45–2.60 Å and the next at 3.40", "energy_from_the_grain_eV": -0.03, "k_mesh": [4, 4, 2], "energy_eV": -701978.8997258549, "stress_GPa": [[2.1093, -0.0277, 0.4755], [-0.0277, 2.0402, -0.1357], [0.4755, -0.1357, -0.4555]], "total_site_moment_bohr_magnetons": 0.0, "start_made_by": "relaxation in the learned potential PET-OMat", "start_angstrom": {"symbols": ["Pd", "Pd", "Pd", "Pd", "Pd", "Pd", "Pd", "Pd", "Pd", "Pd", "Pd", "Pd", "Pd", "Pd", "Pd", "Pd", "Pd", "Pd", "Pd", "Pd", "Pd", "Pd", "Pd", "Pd", "Pd", "Pd", "Pd", "Pd", "Pd", "Pd", "Pd", "Pd", "Pd", "Pd", "Pd", "Pd", "Pd", "Pd", "Pd", "Pd", "Pd", "Pd", "Pd", "Pd", "Pd", "Pd", "Pd", "Pd", "Pd", "Pd", "Pd", "W", "Pd", "Pd", "Pd", "Pd", "Pd", "Pd", "Pd", "Pd", "Pd", "Pd", "Pd", "Pd", "Pd", "Pd", "Pd", "Pd", "Pd", "Pd", "Pd", "Pd", "Pd", "Pd", "Pd", "Pd", "Pd", "Pd", "Pd", "Pd", "Pd", "Pd", "Pd", "Pd", "Pd", "Pd", "Pd", "Pd", "Pd", "Pd", "Pd", "Pd", "Pd", "Pd", "Pd", "Pd", "Pd", "Pd", "Pd", "Pd"], "cell": [[8.290332, -2.763444, 0.0], [2.763444, 8.290332, 0.0], [0.0, 0.0, 20.149965]], "positions": [[8.306956, 3.267719, 16.140579], [2.888669, 3.004427, 16.347151], [2.799817, 5.701927, 16.241461], [-0.157849, 0.172513, 16.23283], [8.439351, 0.215522, 16.097244], [9.719312, 4.358907, 18.239548], [4.224739, 4.411209, 18.200319], [7.006282, 1.596343, 18.125517], [1.411974, 1.595229, 18.189723], [1.412439, 4.372123, 18.170728], [0.078704, 0.224613, 0.020079], [8.36572, 0.236521, 0.0046], [8.357796, 2.960379, 0.019947], [2.828241, 2.987496, 0.004799], [2.848473, 5.745896, 0.004952], [1.434315, 1.614289, 1.975963], [1.457156, 4.357819, 1.992364], [9.766997, 4.344326, 1.928336], [4.240984, 4.386391, 1.973685], [7.026571, 1.588336, 2.005168], [2.923453, 2.989799, 3.852594], [2.827484, 5.705892, 3.925039], [5.59115, 2.910717, 3.876082], [8.45701, 0.208143, 4.086132], [8.350819, 3.08215, 3.943552], [8.522678, 1.935842, 13.938006], [2.41013, 3.173304, 13.895828], [10.147965, 4.222083, 14.087135], [6.895886, -0.230388, 13.962566], [0.901877, 0.973039, 14.026969], [2.170041, 5.085783, 12.021139], [4.388163, 3.389925, 12.04979], [6.551084, 1.74921, 12.070712], [8.783971, 0.06078, 11.98798], [8.248697, 3.950184, 12.056743], [6.835628, -0.19818, 10.099283], [0.77165, 0.891644, 10.088357], [8.497218, 2.019751, 10.088505], [2.44023, 3.119733, 10.082898], [10.165699, 4.239052, 10.096884], [8.75022, 0.073896, 8.184048], [2.716579, 1.174752, 8.143638], [2.149866, 5.099474, 8.147845], [4.363824, 3.385585, 8.125327], [6.529246, 1.755632, 8.109598], [2.358209, 3.180028, 6.282419], [10.076157, 4.269439, 6.026923], [6.831776, -0.235763, 6.187034], [0.838625, 0.980076, 6.16849], [8.472197, 1.957063, 6.238548], [2.761619, 0.346756, 16.210241], [8.353123, 5.780117, 16.563017], [5.542422, 0.042189, 16.195191], [5.540178, 2.912307, 16.286863], [5.793187, 5.742884, 16.08498], [4.228848, 1.578975, 18.228932], [6.963812, -1.130512, 18.208849], [4.212039, 7.139346, 18.135106], [6.956365, 4.374168, 18.211611], [4.177132, -1.166528, 18.201755], [5.602226, 2.975518, 0.00845], [5.580066, 5.755979, 0.023117], [2.817157, 0.216438, 0.010737], [8.348504, 5.752737, 0.036005], [5.608015, 0.233353, 0.024297], [6.966886, 4.356285, 1.965974], [4.197823, -1.173427, 1.984342], [4.222801, 1.578776, 1.937988], [6.999939, -1.123963, 1.964707], [4.253441, 7.117775, 2.004073], [8.44231, 5.75297, 3.829765], [5.580777, 0.17439, 3.921565], [0.053594, 0.156689, 3.876157], [5.6921, 5.727157, 4.084213], [2.812473, 0.316109, 3.942384], [3.004626, -0.820262, 13.943691], [7.99698, 5.910625, 14.141067], [4.58423, 1.496007, 14.138161], [4.11048, 5.283782, 14.000742], [6.395903, 3.722232, 14.012735], [4.950296, -0.470354, 12.071327], [7.140629, -2.161543, 12.078409], [3.806681, 7.276403, 12.073814], [6.040313, 5.601315, 12.035136], [2.745615, 1.170752, 12.032549], [4.081184, 5.347579, 10.090024], [6.294115, 3.672626, 10.095918], [2.992725, -0.748174, 10.099316], [7.964873, 5.881677, 10.090964], [4.650872, 1.469065, 10.092159], [5.992961, 5.60861, 8.178299], [8.234507, 3.943006, 8.141693], [4.920513, -0.43427, 8.141436], [7.123904, -2.147528, 8.121282], [3.768799, 7.28432, 8.108898], [7.887935, 5.940344, 6.264961], [4.548194, 1.50763, 6.026926], [4.067094, 5.292515, 6.192379], [6.362211, 3.742952, 6.167917], [2.94786, -0.806771, 6.234002]]}, "relaxed_by_dft_angstrom": {"symbols": ["Pd", "Pd", "Pd", "Pd", "Pd", "Pd", "Pd", "Pd", "Pd", "Pd", "Pd", "Pd", "Pd", "Pd", "Pd", "Pd", "Pd", "Pd", "Pd", "Pd", "Pd", "Pd", "Pd", "Pd", "Pd", "Pd", "Pd", "Pd", "Pd", "Pd", "Pd", "Pd", "Pd", "Pd", "Pd", "Pd", "Pd", "Pd", "Pd", "Pd", "Pd", "Pd", "Pd", "Pd", "Pd", "Pd", "Pd", "Pd", "Pd", "Pd", "Pd", "W", "Pd", "Pd", "Pd", "Pd", "Pd", "Pd", "Pd", "Pd", "Pd", "Pd", "Pd", "Pd", "Pd", "Pd", "Pd", "Pd", "Pd", "Pd", "Pd", "Pd", "Pd", "Pd", "Pd", "Pd", "Pd", "Pd", "Pd", "Pd", "Pd", "Pd", "Pd", "Pd", "Pd", "Pd", "Pd", "Pd", "Pd", "Pd", "Pd", "Pd", "Pd", "Pd", "Pd", "Pd", "Pd", "Pd", "Pd", "Pd"], "cell": [[8.290332, -2.763444, 0.0], [2.763444, 8.290332, 0.0], [0.0, 0.0, 20.149965]], "positions": [[8.315717, 3.240972, 16.146698], [2.888871, 2.998714, 16.353056], [2.809227, 5.697509, 16.245763], [-0.140325, 0.181031, 16.23814], [8.456483, 0.216996, 16.096068], [9.725521, 4.361096, 18.229541], [4.234217, 4.405881, 18.20308], [7.00994, 1.593923, 18.127954], [1.415478, 1.59872, 18.196687], [1.419135, 4.372766, 18.17853], [0.081952, 0.223361, 0.017486], [8.365812, 0.236272, 0.007555], [8.361695, 2.963753, 0.017938], [2.833307, 2.988686, 0.007552], [2.856499, 5.743819, 0.007979], [1.436257, 1.61238, 1.976175], [1.458795, 4.359765, 1.993015], [9.774104, 4.345714, 1.926487], [4.250151, 4.385275, 1.974103], [7.027625, 1.584328, 2.008403], [2.930156, 2.985855, 3.84768], [2.834171, 5.704508, 3.925605], [5.592543, 2.913145, 3.877039], [8.470336, 0.200451, 4.089243], [8.355229, 3.075166, 3.939288], [8.520973, 1.945753, 13.933006], [2.397791, 3.170456, 13.897673], [10.13408, 4.227744, 14.091488], [6.885794, -0.224763, 13.965148], [0.889725, 0.964952, 14.017886], [2.15953, 5.090914, 12.02206], [4.383973, 3.397174, 12.05535], [6.542655, 1.750628, 12.075636], [8.777581, 0.064847, 11.989139], [8.242453, 3.955868, 12.053103], [6.831381, -0.199103, 10.098473], [0.774308, 0.892855, 10.090147], [8.486788, 2.019016, 10.088538], [2.437272, 3.127173, 10.085573], [10.160409, 4.239251, 10.094941], [8.749547, 0.074581, 8.184268], [2.714707, 1.179039, 8.145457], [2.1428, 5.101364, 8.145293], [4.361673, 3.390397, 8.124712], [6.524832, 1.754122, 8.108126], [2.353607, 3.178862, 6.280747], [10.061888, 4.273355, 6.026644], [6.826266, -0.235614, 6.189807], [0.834186, 0.976851, 6.174231], [8.472418, 1.958758, 6.237868], [2.752106, 0.342935, 16.213391], [8.354211, 5.771976, 16.545598], [5.551394, 0.056925, 16.200901], [5.539129, 2.912046, 16.290161], [5.79224, 5.738801, 16.081457], [4.228277, 1.574215, 18.231142], [6.964629, -1.134297, 18.193188], [4.215358, 7.134147, 18.135983], [6.969007, 4.375245, 18.199379], [4.180363, -1.171928, 18.185887], [5.610306, 2.969916, 0.009036], [5.5888, 5.752578, 0.019402], [2.816528, 0.212623, 0.013135], [8.354537, 5.755277, 0.033487], [5.608661, 0.226403, 0.018106], [6.974498, 4.355118, 1.96451], [4.200961, -1.174836, 1.984802], [4.227279, 1.574713, 1.936832], [7.00289, -1.124287, 1.964585], [4.257595, 7.112844, 2.009291], [8.44948, 5.745724, 3.831019], [5.586613, 0.170898, 3.923089], [0.055115, 0.160794, 3.87834], [5.707423, 5.719765, 4.087158], [2.81742, 0.311547, 3.940532], [3.012639, -0.81672, 13.945003], [7.996054, 5.908052, 14.129194], [4.573016, 1.50018, 14.138925], [4.09617, 5.293028, 13.999224], [6.386174, 3.729959, 14.014338], [4.945625, -0.467653, 12.069141], [7.139758, -2.158118, 12.076734], [3.802438, 7.27485, 12.075651], [6.036549, 5.604822, 12.032411], [2.742758, 1.173369, 12.034778], [4.074182, 5.349011, 10.090317], [6.291292, 3.675974, 10.096023], [2.988105, -0.74726, 10.099472], [7.962727, 5.8868, 10.093899], [4.647442, 1.474634, 10.094016], [5.99024, 5.612289, 8.179743], [8.229114, 3.945327, 8.142536], [4.916643, -0.431783, 8.143161], [7.12332, -2.146187, 8.122825], [3.765577, 7.282589, 8.107789], [7.882167, 5.940227, 6.2677], [4.537268, 1.508034, 6.028051], [4.061842, 5.297099, 6.193495], [6.357323, 3.741424, 6.172695], [2.951745, -0.803999, 6.23527]]}}, {"cell": "Σ5(100) twist boundary with one W", "site": "in place of one Pd, 0.0 Å from site 3, with like sites only 2.72 Å apart, 12 neighbours at 2.66–2.81 Å and the next at 3.89", "energy_from_the_grain_eV": -0.019, "k_mesh": [4, 4, 2], "energy_eV": -701978.8892065256, "stress_GPa": [[2.2025, -0.0156, -0.0442], [-0.0156, 2.1774, -0.0387], [-0.0442, -0.0387, -0.221]], "total_site_moment_bohr_magnetons": 0.0, "start_made_by": "relaxation in the learned potential PET-OMat", "start_angstrom": {"symbols": ["Pd", "Pd", "Pd", "Pd", "Pd", "Pd", "Pd", "Pd", "Pd", "Pd", "Pd", "Pd", "Pd", "Pd", "Pd", "Pd", "Pd", "Pd", "Pd", "Pd", "Pd", "Pd", "Pd", "Pd", "Pd", "Pd", "Pd", "Pd", "Pd", "Pd", "Pd", "Pd", "Pd", "Pd", "Pd", "Pd", "Pd", "Pd", "Pd", "Pd", "Pd", "Pd", "Pd", "Pd", "Pd", "Pd", "Pd", "Pd", "Pd", "Pd", "Pd", "Pd", "Pd", "Pd", "Pd", "Pd", "Pd", "Pd", "Pd", "Pd", "Pd", "Pd", "Pd", "Pd", "Pd", "Pd", "Pd", "Pd", "Pd", "Pd", "Pd", "Pd", "Pd", "Pd", "Pd", "Pd", "Pd", "Pd", "Pd", "Pd", "W", "Pd", "Pd", "Pd", "Pd", "Pd", "Pd", "Pd", "Pd", "Pd", "Pd", "Pd", "Pd", "Pd", "Pd", "Pd", "Pd", "Pd", "Pd", "Pd"], "cell": [[8.290332, -2.763444, 0.0], [2.763444, 8.290332, 0.0], [0.0, 0.0, 20.149965]], "positions": [[8.563154, 2.993577, 16.288837], [3.125989, 2.922358, 16.290054], [2.979617, 5.669163, 16.295705], [0.301568, 0.082448, 16.290557], [8.581845, 0.155885, 16.049316], [9.958632, 4.304138, 18.2542], [4.446315, 4.328247, 18.194261], [7.228163, 1.530418, 18.197731], [1.643186, 1.550698, 18.195442], [1.658036, 4.275156, 18.198816], [0.293253, 0.166516, 0.012538], [8.580118, 0.157381, 0.015236], [8.575051, 2.912807, 0.014108], [3.041644, 2.924825, 0.01511], [3.06249, 5.680031, 0.01233], [1.639776, 1.548932, 1.982167], [1.6583, 4.272265, 1.980752], [9.960005, 4.302698, 1.919999], [4.445493, 4.331496, 1.979993], [7.227306, 1.527409, 1.981394], [3.123513, 2.930464, 3.882116], [2.978561, 5.671855, 3.881339], [5.826092, 2.850158, 3.88356], [8.577363, 0.15376, 4.12568], [8.565768, 2.991484, 3.885087], [8.237791, 2.022962, 13.954686], [2.174562, 3.242678, 13.951553], [9.95166, 4.305061, 14.194619], [6.646486, -0.184353, 13.923784], [0.602762, 1.043601, 13.949253], [1.94343, 5.158296, 12.057459], [4.142018, 3.459231, 12.050243], [6.273089, 1.759817, 12.066688], [8.588632, 0.148777, 11.994181], [8.040487, 3.990387, 12.055411], [6.584563, -0.128424, 10.139235], [0.557706, 0.971225, 10.100468], [8.28584, 2.08528, 10.098002], [2.234276, 3.188679, 10.092135], [9.939304, 4.299281, 10.096184], [8.56725, 0.147022, 8.201242], [2.526313, 1.250746, 8.129346], [1.942018, 5.158447, 8.12586], [4.144072, 3.438178, 8.134136], [6.326851, 1.809407, 8.130529], [2.172964, 3.246914, 6.222318], [9.942432, 4.298246, 5.983058], [6.68673, -0.18156, 6.222515], [0.605451, 1.03745, 6.231671], [8.24154, 2.025548, 6.222389], [3.043459, 0.226402, 16.294912], [8.649973, 5.703354, 16.282786], [5.754563, 0.154755, 16.300599], [5.815919, 2.843863, 16.290063], [5.818966, 5.679324, 16.045276], [4.434563, 1.537563, 18.265133], [7.213272, -1.194375, 18.197321], [4.463975, 7.050684, 18.194112], [7.168898, 4.316893, 18.192329], [4.424336, -1.254883, 18.193452], [5.821118, 2.931973, 0.014414], [5.816119, 5.683171, 0.012126], [3.046848, 0.144556, 0.013745], [8.569402, 5.689022, 0.013449], [5.827861, 0.151843, 0.014824], [7.167722, 4.314365, 1.981346], [4.421261, -1.255369, 1.980341], [4.433237, 1.538521, 1.917671], [7.209662, -1.197061, 1.981717], [4.46159, 7.053003, 1.980138], [8.648738, 5.696332, 3.884873], [5.744636, 0.146903, 3.879649], [0.299761, 0.082648, 3.889054], [5.809743, 5.683405, 4.125845], [3.041855, 0.226305, 3.881475], [2.745887, -0.722333, 13.929201], [7.682771, 6.016834, 13.917904], [4.431972, 1.471648, 14.137744], [3.925104, 5.350955, 13.952912], [6.129116, 3.779452, 13.947258], [4.698558, -0.385288, 12.069531], [6.868931, -2.060537, 12.05001], [3.552982, 7.350041, 12.058638], [5.83145, 5.70871, 11.996387], [2.578293, 1.217571, 12.066299], [3.863566, 5.416847, 10.093504], [6.078229, 3.731979, 10.097232], [2.80305, -0.658641, 10.129271], [7.739146, 5.993177, 10.132615], [4.428116, 1.49935, 10.119961], [5.805039, 5.685836, 8.191356], [8.039594, 4.013587, 8.138297], [4.707095, -0.371128, 8.116308], [6.893169, -2.08599, 8.136596], [3.562767, 7.352959, 8.13822], [7.684623, 6.00175, 6.22313], [4.429097, 1.536706, 5.97917], [3.919263, 5.363084, 6.225246], [6.130597, 3.794074, 6.230187], [2.709114, -0.721236, 6.222241]]}, "relaxed_by_dft_angstrom": {"symbols": ["Pd", "Pd", "Pd", "Pd", "Pd", "Pd", "Pd", "Pd", "Pd", "Pd", "Pd", "Pd", "Pd", "Pd", "Pd", "Pd", "Pd", "Pd", "Pd", "Pd", "Pd", "Pd", "Pd", "Pd", "Pd", "Pd", "Pd", "Pd", "Pd", "Pd", "Pd", "Pd", "Pd", "Pd", "Pd", "Pd", "Pd", "Pd", "Pd", "Pd", "Pd", "Pd", "Pd", "Pd", "Pd", "Pd", "Pd", "Pd", "Pd", "Pd", "Pd", "Pd", "Pd", "Pd", "Pd", "Pd", "Pd", "Pd", "Pd", "Pd", "Pd", "Pd", "Pd", "Pd", "Pd", "Pd", "Pd", "Pd", "Pd", "Pd", "Pd", "Pd", "Pd", "Pd", "Pd", "Pd", "Pd", "Pd", "Pd", "Pd", "W", "Pd", "Pd", "Pd", "Pd", "Pd", "Pd", "Pd", "Pd", "Pd", "Pd", "Pd", "Pd", "Pd", "Pd", "Pd", "Pd", "Pd", "Pd", "Pd"], "cell": [[8.290332, -2.763444, 0.0], [2.763444, 8.290332, 0.0], [0.0, 0.0, 20.149965]], "positions": [[8.561781, 2.995753, 16.287293], [3.120615, 2.917905, 16.29519], [2.978402, 5.669536, 16.297067], [0.306281, 0.088229, 16.290779], [8.585541, 0.157636, 16.051189], [9.957491, 4.305658, 18.251998], [4.446326, 4.329618, 18.193179], [7.22788, 1.533727, 18.199262], [1.646493, 1.549787, 18.195958], [1.655848, 4.276777, 18.1997], [0.293802, 0.166123, 0.012645], [8.581361, 0.1599, 0.016146], [8.57445, 2.915383, 0.014503], [3.042251, 2.925645, 0.016402], [3.061108, 5.679244, 0.012336], [1.639386, 1.549204, 1.981606], [1.658832, 4.272848, 1.980789], [9.959481, 4.303054, 1.920319], [4.447417, 4.332468, 1.9806], [7.227815, 1.528949, 1.981763], [3.123464, 2.92955, 3.88036], [2.978451, 5.672357, 3.881191], [5.827527, 2.851658, 3.883049], [8.579906, 0.151226, 4.122028], [8.56597, 2.990506, 3.88515], [8.238324, 2.02306, 13.953032], [2.177267, 3.242813, 13.95202], [9.952993, 4.307883, 14.194796], [6.628402, -0.182656, 13.922992], [0.591618, 1.045221, 13.941653], [1.941608, 5.158523, 12.059575], [4.142287, 3.461222, 12.051154], [6.269532, 1.752285, 12.068453], [8.585312, 0.149616, 11.997862], [8.037438, 3.988448, 12.053002], [6.584926, -0.134044, 10.134881], [0.558286, 0.972612, 10.104138], [8.285077, 2.08087, 10.099736], [2.234943, 3.185962, 10.094308], [9.938853, 4.299856, 10.096219], [8.57221, 0.144676, 8.195584], [2.529667, 1.250959, 8.128832], [1.942278, 5.157921, 8.126499], [4.147458, 3.439671, 8.133689], [6.327993, 1.802411, 8.130772], [2.178225, 3.244831, 6.221857], [9.941768, 4.296652, 5.983646], [6.689124, -0.186256, 6.220648], [0.609374, 1.033834, 6.22777], [8.244174, 2.022741, 6.222354], [3.053707, 0.217193, 16.299499], [8.652245, 5.707503, 16.281721], [5.763524, 0.159604, 16.307492], [5.816016, 2.851394, 16.291906], [5.818634, 5.683597, 16.047233], [4.436181, 1.542422, 18.267768], [7.218848, -1.192363, 18.199714], [4.46197, 7.050285, 18.194942], [7.169945, 4.320868, 18.192378], [4.426437, -1.251781, 18.193732], [5.821481, 2.933778, 0.0161], [5.81649, 5.684562, 0.010742], [3.046741, 0.145499, 0.014049], [8.570258, 5.691009, 0.012448], [5.827724, 0.15286, 0.016067], [7.16821, 4.317017, 1.981535], [4.421007, -1.254223, 1.980789], [4.432638, 1.538634, 1.918744], [7.209497, -1.196143, 1.980094], [4.461461, 7.052894, 1.979451], [8.647693, 5.698754, 3.884605], [5.747386, 0.148878, 3.879433], [0.297226, 0.082979, 3.886806], [5.809963, 5.682859, 4.126279], [3.041242, 0.225426, 3.881281], [2.74684, -0.716294, 13.928626], [7.677979, 6.002778, 13.916951], [4.424875, 1.478605, 14.142846], [3.924205, 5.358539, 13.953362], [6.122795, 3.776554, 13.941231], [4.69743, -0.392814, 12.067454], [6.866446, -2.063197, 12.050175], [3.552748, 7.351665, 12.060982], [5.825318, 5.705929, 11.992873], [2.58129, 1.220144, 12.068724], [3.861167, 5.416477, 10.094831], [6.078815, 3.727733, 10.098978], [2.796935, -0.656152, 10.126705], [7.737584, 5.993961, 10.130931], [4.429313, 1.497031, 10.117911], [5.804811, 5.687509, 8.19277], [8.037202, 4.009859, 8.13946], [4.705453, -0.373041, 8.110728], [6.894307, -2.085559, 8.137298], [3.561495, 7.353373, 8.134893], [7.687681, 5.994049, 6.224712], [4.431873, 1.53589, 5.97883], [3.920018, 5.364059, 6.22438], [6.129246, 3.791398, 6.231105], [2.7151, -0.724182, 6.221631]]}}, {"cell": "Σ5(100) twist boundary with one W", "site": "in place of one Pd, 0.0 Å from site 4, 12 neighbours at 2.68–2.73 Å and the next at 3.86", "energy_from_the_grain_eV": 0.119, "k_mesh": [4, 4, 2], "energy_eV": -701978.7514327547, "stress_GPa": [[2.1596, 0.0, -0.0], [0.0, 2.1596, -0.0], [-0.0, -0.0, -0.2434]], "total_site_moment_bohr_magnetons": 0.0, "start_made_by": "relaxation in the learned potential PET-OMat", "start_angstrom": {"symbols": ["Pd", "Pd", "Pd", "Pd", "Pd", "Pd", "Pd", "Pd", "Pd", "Pd", "Pd", "Pd", "Pd", "Pd", "Pd", "Pd", "Pd", "Pd", "Pd", "Pd", "Pd", "Pd", "Pd", "Pd", "Pd", "Pd", "Pd", "Pd", "Pd", "Pd", "Pd", "Pd", "Pd", "Pd", "Pd", "Pd", "Pd", "Pd", "Pd", "Pd", "Pd", "Pd", "Pd", "Pd", "Pd", "Pd", "Pd", "Pd", "Pd", "Pd", "Pd", "Pd", "Pd", "Pd", "Pd", "W", "Pd", "Pd", "Pd", "Pd", "Pd", "Pd", "Pd", "Pd", "Pd", "Pd", "Pd", "Pd", "Pd", "Pd", "Pd", "Pd", "Pd", "Pd", "Pd", "Pd", "Pd", "Pd", "Pd", "Pd", "Pd", "Pd", "Pd", "Pd", "Pd", "Pd", "Pd", "Pd", "Pd", "Pd", "Pd", "Pd", "Pd", "Pd", "Pd", "Pd", "Pd", "Pd", "Pd", "Pd"], "cell": [[8.290332, -2.763444, 0.0], [2.763444, 8.290332, 0.0], [0.0, 0.0, 20.149965]], "positions": [[8.565273, 2.986693, 16.306142], [3.123976, 2.930326, 16.333574], [2.976937, 5.672081, 16.306142], [0.29155, 0.083745, 16.306142], [8.573577, 0.153497, 16.064462], [9.955299, 4.298663, 18.267811], [4.447177, 4.269581, 18.203419], [7.162773, 1.516454, 18.203419], [1.69405, 1.553985, 18.203419], [1.632046, 4.281908, 18.20392], [0.299917, 0.157918, 0.01562], [8.573577, 0.153497, 0.008837], [8.556906, 2.91252, 0.01562], [3.071091, 2.894709, -0.031182], [3.051109, 5.663714, 0.01562], [1.644854, 1.542381, 1.973389], [1.646911, 4.262741, 1.970509], [9.955299, 4.298663, 1.919184], [4.435573, 4.318776, 1.973389], [7.211969, 1.528057, 1.973389], [3.111675, 2.925713, 3.883563], [2.962524, 5.658293, 3.882002], [5.818905, 2.851956, 3.883563], [8.573577, 0.153497, 4.118725], [8.551486, 3.001107, 3.882002], [8.248819, 2.035116, 13.96211], [2.17676, 3.233947, 13.959432], [9.955299, 4.298663, 14.202763], [6.680062, -0.163508, 13.959432], [0.608004, 1.035323, 13.96211], [1.948715, 5.156234, 12.062337], [4.143482, 3.438814, 12.057002], [6.332006, 1.820148, 12.057002], [8.573577, 0.153497, 11.992556], [8.049427, 4.014916, 12.062337], [6.62816, -0.120368, 10.09031], [0.556561, 0.97039, 10.091959], [8.300261, 2.100049, 10.091959], [2.228663, 3.190805, 10.09031], [9.955299, 4.298663, 10.09638], [8.573577, 0.153497, 8.187368], [2.524465, 1.24984, 8.124157], [1.949386, 5.159479, 8.124974], [4.143032, 3.439165, 8.124157], [6.332358, 1.820598, 8.124157], [2.165333, 3.245325, 6.223466], [9.955299, 4.298663, 5.982675], [6.69149, -0.174886, 6.223466], [0.610328, 1.032662, 6.220041], [8.246495, 2.037777, 6.220041], [3.033305, 0.230784, 16.333574], [8.643329, 5.688689, 16.306142], [5.732847, 0.140113, 16.333574], [5.823518, 2.839655, 16.333574], [5.810133, 5.680385, 16.064462], [4.428411, 1.535219, 18.220531], [7.224777, -1.211469, 18.20392], [4.445167, 7.029186, 18.20392], [7.1751, 4.331584, 18.20392], [4.409646, -1.199142, 18.203419], [5.787901, 2.892539, -0.031182], [5.810133, 5.680385, 0.008837], [3.068922, 0.177899, -0.031182], [8.569157, 5.697057, 0.01562], [5.78573, 0.17573, -0.031182], [7.155933, 4.316719, 1.970509], [4.421249, -1.248338, 1.973389], [4.428411, 1.535219, 1.930273], [7.209912, -1.192303, 1.970509], [4.464334, 7.044051, 1.970509], [8.657743, 5.702477, 3.882002], [5.745148, 0.144726, 3.883563], [0.305337, 0.069331, 3.882002], [5.810133, 5.680385, 4.118725], [3.037918, 0.218483, 3.883563], [2.729684, -0.716432, 13.959432], [7.691752, 6.005144, 13.96211], [4.428411, 1.535219, 14.219345], [3.928515, 5.355627, 13.96211], [6.127139, 3.78687, 13.959432], [4.713341, -0.368375, 12.057002], [6.908108, -2.085796, 12.062337], [3.57084, 7.345855, 12.062337], [5.810133, 5.680385, 11.992556], [2.524817, 1.25029, 12.057002], [3.863582, 5.407069, 10.091959], [6.083997, 3.734968, 10.09031], [2.772824, -0.664529, 10.09031], [7.756685, 5.953701, 10.091959], [4.428411, 1.535219, 10.089738], [5.810133, 5.680385, 8.187368], [8.052672, 4.014244, 8.124974], [4.713791, -0.368727, 8.124157], [6.907437, -2.089041, 8.124974], [3.567595, 7.346526, 8.124974], [7.694413, 6.007468, 6.220041], [4.428411, 1.535219, 5.979612], [3.925854, 5.353303, 6.220041], [6.138517, 3.798298, 6.223466], [2.718306, -0.72786, 6.223466]]}, "relaxed_by_dft_angstrom": {"symbols": ["Pd", "Pd", "Pd", "Pd", "Pd", "Pd", "Pd", "Pd", "Pd", "Pd", "Pd", "Pd", "Pd", "Pd", "Pd", "Pd", "Pd", "Pd", "Pd", "Pd", "Pd", "Pd", "Pd", "Pd", "Pd", "Pd", "Pd", "Pd", "Pd", "Pd", "Pd", "Pd", "Pd", "Pd", "Pd", "Pd", "Pd", "Pd", "Pd", "Pd", "Pd", "Pd", "Pd", "Pd", "Pd", "Pd", "Pd", "Pd", "Pd", "Pd", "Pd", "Pd", "Pd", "Pd", "Pd", "W", "Pd", "Pd", "Pd", "Pd", "Pd", "Pd", "Pd", "Pd", "Pd", "Pd", "Pd", "Pd", "Pd", "Pd", "Pd", "Pd", "Pd", "Pd", "Pd", "Pd", "Pd", "Pd", "Pd", "Pd", "Pd", "Pd", "Pd", "Pd", "Pd", "Pd", "Pd", "Pd", "Pd", "Pd", "Pd", "Pd", "Pd", "Pd", "Pd", "Pd", "Pd", "Pd", "Pd", "Pd"], "cell": [[8.290332, -2.763444, 0.0], [2.763444, 8.290332, 0.0], [0.0, 0.0, 20.149965]], "positions": [[8.565273, 2.986693, 16.306142], [3.123976, 2.930326, 16.333574], [2.976937, 5.672081, 16.306142], [0.29155, 0.083745, 16.306142], [8.573577, 0.153497, 16.064462], [9.955299, 4.298663, 18.267811], [4.447177, 4.269581, 18.203419], [7.162773, 1.516454, 18.203419], [1.69405, 1.553985, 18.203419], [1.632046, 4.281908, 18.20392], [0.299917, 0.157918, 0.01562], [8.573577, 0.153497, 0.008837], [8.556906, 2.912521, 0.01562], [3.071092, 2.894709, -0.031182], [3.05111, 5.663714, 0.01562], [1.644854, 1.542381, 1.973389], [1.646911, 4.262741, 1.970509], [9.955299, 4.298663, 1.919184], [4.435573, 4.318776, 1.973389], [7.211969, 1.528057, 1.973389], [3.111675, 2.925713, 3.883563], [2.962524, 5.658293, 3.882002], [5.818905, 2.851956, 3.883563], [8.573577, 0.153497, 4.118725], [8.551486, 3.001107, 3.882002], [8.248819, 2.035116, 13.96211], [2.17676, 3.233947, 13.959432], [9.955299, 4.298663, 14.202763], [6.680062, -0.163508, 13.959432], [0.608004, 1.035323, 13.96211], [1.948715, 5.156234, 12.062337], [4.143482, 3.438814, 12.057002], [6.332006, 1.820148, 12.057002], [8.573577, 0.153497, 11.992556], [8.049427, 4.014916, 12.062337], [6.62816, -0.120367, 10.09031], [0.556561, 0.97039, 10.091959], [8.300261, 2.100049, 10.091959], [2.228663, 3.190806, 10.09031], [9.955299, 4.298663, 10.09638], [8.573577, 0.153497, 8.187368], [2.524465, 1.24984, 8.124157], [1.949386, 5.159479, 8.124974], [4.143032, 3.439165, 8.124157], [6.332358, 1.820598, 8.124157], [2.165333, 3.245325, 6.223466], [9.955299, 4.298663, 5.982675], [6.69149, -0.174886, 6.223466], [0.610328, 1.032662, 6.220041], [8.246495, 2.037777, 6.220041], [3.033305, 0.230784, 16.333574], [8.643329, 5.688689, 16.306142], [5.732847, 0.140113, 16.333574], [5.823518, 2.839655, 16.333574], [5.810133, 5.680385, 16.064462], [4.428411, 1.535219, 18.220531], [7.224777, -1.211469, 18.20392], [4.445167, 7.029186, 18.20392], [7.1751, 4.331584, 18.20392], [4.409646, -1.199142, 18.203419], [5.787901, 2.892539, -0.031182], [5.810133, 5.680385, 0.008837], [3.068922, 0.177899, -0.031182], [8.569157, 5.697057, 0.01562], [5.785731, 0.17573, -0.031182], [7.155933, 4.316719, 1.970509], [4.421249, -1.248338, 1.973389], [4.428411, 1.535219, 1.930273], [7.209912, -1.192303, 1.970509], [4.464334, 7.044051, 1.970509], [8.657743, 5.702477, 3.882002], [5.745148, 0.144726, 3.883563], [0.305337, 0.069331, 3.882002], [5.810133, 5.680385, 4.118725], [3.037918, 0.218483, 3.883563], [2.729684, -0.716432, 13.959432], [7.691752, 6.005144, 13.96211], [4.428411, 1.535219, 14.219345], [3.928515, 5.355627, 13.96211], [6.127139, 3.78687, 13.959432], [4.713341, -0.368375, 12.057002], [6.908108, -2.085796, 12.062337], [3.57084, 7.345855, 12.062337], [5.810133, 5.680385, 11.992556], [2.524817, 1.25029, 12.057002], [3.863582, 5.407069, 10.091959], [6.083998, 3.734968, 10.09031], [2.772825, -0.664529, 10.09031], [7.756685, 5.953701, 10.091959], [4.428411, 1.535219, 10.089738], [5.810133, 5.680385, 8.187368], [8.052672, 4.014244, 8.124974], [4.713791, -0.368727, 8.124157], [6.907437, -2.089041, 8.124974], [3.567595, 7.346526, 8.124974], [7.694413, 6.007468, 6.220041], [4.428411, 1.535219, 5.979612], [3.925854, 5.353303, 6.220041], [6.138517, 3.798298, 6.223466], [2.718306, -0.72786, 6.223466]]}}, {"cell": "Σ5(100) twist boundary with one W", "site": "interstitial, with like sites only 2.68 Å apart, 9 neighbours at 2.41–2.56 Å and the next at 3.45", "energy_from_the_grain_eV": 0.456, "k_mesh": [4, 4, 2], "energy_eV": -708964.0667344842, "stress_GPa": [[-0.2689, 0.0243, 0.4917], [0.0243, -0.2323, -0.2044], [0.4917, -0.2044, -2.0946]], "total_site_moment_bohr_magnetons": 0.0, "start_made_by": "relaxation in the learned potential PET-OMat", "start_angstrom": {"symbols": ["Pd", "Pd", "Pd", "Pd", "Pd", "Pd", "Pd", "Pd", "Pd", "Pd", "Pd", "Pd", "Pd", "Pd", "Pd", "Pd", "Pd", "Pd", "Pd", "Pd", "Pd", "Pd", "Pd", "Pd", "Pd", "Pd", "Pd", "Pd", "Pd", "Pd", "Pd", "Pd", "Pd", "Pd", "Pd", "Pd", "Pd", "Pd", "Pd", "Pd", "Pd", "Pd", "Pd", "Pd", "Pd", "Pd", "Pd", "Pd", "Pd", "Pd", "Pd", "Pd", "Pd", "Pd", "Pd", "Pd", "Pd", "Pd", "Pd", "Pd", "Pd", "Pd", "Pd", "Pd", "Pd", "Pd", "Pd", "Pd", "Pd", "Pd", "Pd", "Pd", "Pd", "Pd", "Pd", "Pd", "Pd", "Pd", "Pd", "Pd", "Pd", "Pd", "Pd", "Pd", "Pd", "Pd", "Pd", "Pd", "Pd", "Pd", "Pd", "Pd", "Pd", "Pd", "Pd", "Pd", "Pd", "Pd", "Pd", "Pd", "W"], "cell": [[8.290332, -2.763444, 0.0], [2.763444, 8.290332, 0.0], [0.0, 0.0, 20.149965]], "positions": [[8.237298, 3.149146, 16.27469], [2.815936, 3.015318, 16.345161], [2.712708, 5.747007, 16.232713], [-0.013096, 0.243666, 16.323444], [8.43328, 0.271375, 16.188027], [9.699977, 4.392285, 18.264367], [4.147682, 4.439922, 18.241219], [6.944982, 1.630612, 18.210718], [1.393885, 1.619935, 18.25257], [1.394655, 4.404634, 18.236456], [0.035586, 0.248585, 0.043918], [8.317603, 0.261528, 0.028513], [8.305109, 3.008314, 0.027419], [2.7782, 3.017314, 0.041124], [2.786639, 5.789609, 0.047292], [1.395951, 1.62169, 1.970908], [1.38487, 4.390298, 1.988359], [9.710295, 4.375314, 1.942988], [4.181245, 4.422083, 1.972374], [6.96892, 1.62187, 2.002262], [2.856782, 3.017607, 3.819186], [2.777281, 5.718818, 3.926863], [5.517693, 2.939399, 3.871891], [8.412262, 0.230307, 4.044536], [8.28596, 3.119241, 3.949419], [9.066348, 2.155236, 14.00167], [2.562586, 3.121013, 13.825932], [10.232445, 4.529461, 14.105832], [6.987971, -0.751531, 14.165634], [1.130294, 0.935061, 14.062325], [2.256724, 5.062311, 11.864624], [4.42699, 3.347932, 11.950039], [6.639402, 1.680602, 12.219666], [8.80622, 0.054995, 12.074029], [8.280629, 3.885296, 12.014098], [6.88608, -0.195732, 10.086437], [0.793784, 0.900072, 10.035748], [8.526773, 1.972319, 10.079567], [2.465423, 3.075689, 10.030338], [10.193812, 4.216435, 10.015609], [8.7787, 0.059468, 8.138744], [2.750584, 1.157978, 8.104875], [2.186364, 5.06538, 8.112176], [4.422832, 3.34965, 8.095572], [6.581607, 1.725617, 8.071919], [2.414136, 3.152427, 6.264447], [10.104732, 4.25818, 6.030903], [6.856693, -0.261281, 6.147332], [0.885848, 0.968873, 6.131299], [8.528445, 1.925596, 6.197978], [2.745816, 0.311791, 16.243779], [8.352136, 5.798136, 16.335143], [5.496594, 0.169653, 16.318825], [5.444282, 2.994496, 16.342555], [5.57692, 5.76093, 16.139319], [4.148209, 1.609171, 18.287282], [6.937406, -1.112769, 18.259737], [4.169684, 7.145485, 18.190815], [6.893439, 4.416969, 18.253557], [4.120506, -1.151558, 18.231614], [5.547396, 3.010403, 0.027111], [5.52908, 5.777354, 0.046294], [2.781023, 0.220205, 0.044929], [8.302857, 5.777342, 0.03878], [5.560431, 0.245621, 0.027171], [6.914211, 4.38192, 1.968092], [4.152352, -1.145848, 1.989556], [4.189625, 1.603426, 1.93352], [6.953985, -1.098387, 1.961344], [4.204701, 7.143881, 2.026401], [8.386746, 5.7863, 3.816782], [5.548018, 0.196029, 3.911324], [-0.009161, 0.181696, 3.877118], [5.651497, 5.749437, 4.056095], [2.767839, 0.353505, 3.951228], [3.002332, -0.942965, 13.937274], [7.863265, 5.797463, 13.840905], [4.454256, 1.346818, 14.128404], [3.961298, 5.365352, 13.944825], [6.178409, 3.872539, 13.966303], [4.99182, -0.481227, 12.043708], [7.173253, -2.175485, 11.94582], [3.826367, 7.29055, 11.985965], [6.007052, 5.599546, 11.896522], [2.769447, 1.132267, 11.951251], [4.133587, 5.324642, 9.989868], [6.349062, 3.615137, 10.064115], [3.020627, -0.746019, 10.019906], [7.987516, 5.865333, 10.043953], [4.715484, 1.430214, 10.070028], [6.038753, 5.583921, 8.133644], [8.265215, 3.904333, 8.114121], [4.966377, -0.444651, 8.112196], [7.157938, -2.15566, 8.091134], [3.803077, 7.271188, 8.053501], [7.932048, 5.915652, 6.259475], [4.587896, 1.493889, 6.024278], [4.098021, 5.265122, 6.16258], [6.416541, 3.720538, 6.131148], [2.999595, -0.830296, 6.20356], [6.83992, 1.632036, 14.768635]]}, "relaxed_by_dft_angstrom": {"symbols": ["Pd", "Pd", "Pd", "Pd", "Pd", "Pd", "Pd", "Pd", "Pd", "Pd", "Pd", "Pd", "Pd", "Pd", "Pd", "Pd", "Pd", "Pd", "Pd", "Pd", "Pd", "Pd", "Pd", "Pd", "Pd", "Pd", "Pd", "Pd", "Pd", "Pd", "Pd", "Pd", "Pd", "Pd", "Pd", "Pd", "Pd", "Pd", "Pd", "Pd", "Pd", "Pd", "Pd", "Pd", "Pd", "Pd", "Pd", "Pd", "Pd", "Pd", "Pd", "Pd", "Pd", "Pd", "Pd", "Pd", "Pd", "Pd", "Pd", "Pd", "Pd", "Pd", "Pd", "Pd", "Pd", "Pd", "Pd", "Pd", "Pd", "Pd", "Pd", "Pd", "Pd", "Pd", "Pd", "Pd", "Pd", "Pd", "Pd", "Pd", "Pd", "Pd", "Pd", "Pd", "Pd", "Pd", "Pd", "Pd", "Pd", "Pd", "Pd", "Pd", "Pd", "Pd", "Pd", "Pd", "Pd", "Pd", "Pd", "Pd", "W"], "cell": [[8.290332, -2.763444, 0.0], [2.763444, 8.290332, 0.0], [0.0, 0.0, 20.149965]], "positions": [[8.247934, 3.123353, 16.28709], [2.806615, 3.026288, 16.346201], [2.723243, 5.756555, 16.241619], [-0.027176, 0.260216, 16.320297], [8.425537, 0.270059, 16.198374], [9.702769, 4.391467, 18.269488], [4.153761, 4.440696, 18.247436], [6.940258, 1.62402, 18.22023], [1.394506, 1.623298, 18.254783], [1.398005, 4.407255, 18.244253], [0.041761, 0.246728, 0.045759], [8.32087, 0.259643, 0.029941], [8.303583, 3.010516, 0.029974], [2.784699, 3.020721, 0.043203], [2.786515, 5.788622, 0.049909], [1.401543, 1.622335, 1.969604], [1.385478, 4.392478, 1.99022], [9.713452, 4.376199, 1.942275], [4.185526, 4.420521, 1.972491], [6.970396, 1.618869, 2.00564], [2.861401, 3.011499, 3.815523], [2.779568, 5.716688, 3.927389], [5.515243, 2.944676, 3.873309], [8.426789, 0.225606, 4.043466], [8.285776, 3.115684, 3.94727], [9.061626, 2.148322, 13.994615], [2.564386, 3.10804, 13.817167], [10.229453, 4.508922, 14.09867], [6.991456, -0.738393, 14.158597], [1.117643, 0.92071, 14.052536], [2.252389, 5.063868, 11.869349], [4.437933, 3.35026, 11.95021], [6.640451, 1.678335, 12.228903], [8.804342, 0.050563, 12.062808], [8.276792, 3.889968, 12.010864], [6.882907, -0.198199, 10.078216], [0.795084, 0.898492, 10.034462], [8.519814, 1.974171, 10.074049], [2.466963, 3.08247, 10.031837], [10.189107, 4.217458, 10.016583], [8.776757, 0.061707, 8.137889], [2.746092, 1.161607, 8.10509], [2.185847, 5.066239, 8.112975], [4.424361, 3.352166, 8.093322], [6.579608, 1.722784, 8.063235], [2.411191, 3.148052, 6.26637], [10.091533, 4.263891, 6.029832], [6.855435, -0.263155, 6.144931], [0.880051, 0.965627, 6.13419], [8.539199, 1.928028, 6.197005], [2.742532, 0.315066, 16.246011], [8.33622, 5.784242, 16.346495], [5.502918, 0.164986, 16.315061], [5.447103, 3.008495, 16.345296], [5.574841, 5.764993, 16.15071], [4.144721, 1.611641, 18.281763], [6.937498, -1.119774, 18.2633], [4.166957, 7.148855, 18.187351], [6.897288, 4.420592, 18.25694], [4.116849, -1.143877, 18.237181], [5.551807, 3.008157, 0.026141], [5.528961, 5.777668, 0.048583], [2.77956, 0.223385, 0.046629], [8.306056, 5.781713, 0.040486], [5.558509, 0.243383, 0.026074], [6.917626, 4.382481, 1.968572], [4.154465, -1.144549, 1.988133], [4.195666, 1.602584, 1.933943], [6.959463, -1.096739, 1.961661], [4.206425, 7.138384, 2.031951], [8.393398, 5.782798, 3.812265], [5.555654, 0.194671, 3.911313], [-0.007898, 0.188882, 3.875223], [5.665993, 5.74028, 4.056762], [2.773778, 0.344589, 3.943977], [3.016974, -0.937036, 13.944617], [7.874854, 5.798163, 13.83955], [4.452991, 1.347131, 14.12461], [3.964761, 5.362425, 13.94824], [6.184007, 3.867211, 13.962463], [4.987182, -0.473855, 12.037201], [7.173373, -2.17478, 11.945784], [3.82622, 7.284443, 11.994436], [6.008822, 5.605454, 11.899964], [2.767731, 1.135312, 11.948513], [4.130564, 5.325624, 9.993189], [6.350544, 3.616564, 10.057004], [3.013016, -0.744524, 10.018848], [7.982676, 5.872306, 10.041211], [4.715932, 1.431562, 10.061673], [6.033442, 5.589553, 8.132657], [8.262466, 3.906533, 8.110778], [4.961048, -0.441016, 8.105004], [7.155045, -2.154093, 8.090433], [3.79627, 7.270207, 8.048189], [7.923368, 5.914618, 6.258751], [4.574389, 1.494172, 6.022206], [4.09251, 5.267467, 6.161939], [6.411893, 3.717982, 6.134695], [3.001813, -0.825869, 6.201292], [6.835126, 1.627963, 14.770183]]}}], "run_times": ["r²SCAN equation of state in the DFT code (1 atoms): 6 s on 16 vCPUs (AMD EPYC).", "vibrations with the learned potential PET-OMat (108 atoms): 68 s on 16 vCPUs (Intel Xeon).", "search for sites, and vibrations, with the learned potential PET-OMat, 4 runs (88 to 108 atoms): 70 to 390 s each on 16 vCPUs (AMD EPYC, Intel Xeon).", "r²SCAN relaxation, 16 runs (88 to 108 atoms): 31 to 894 s each on 16 vCPUs (AMD EPYC, Intel Xeon).", "search for the boundary's structure with the learned potential PET-OMat, 3 runs (88 to 100 atoms): 54 to 67 s each on 16 vCPUs (AMD EPYC, Intel Xeon)."]}